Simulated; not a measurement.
{"material": "Mg in Co at 400 K", "family": "solutes at the grain boundaries of liners, plugs and other chip metals", "design": {"metal": "Co", "solute": "Mg", "kelvin": 400}, "subject": "A solute's segregation to high-angle grain boundaries of a metal", "method": "The DFT code: r²SCAN with PAW at 420 eV and Gaussian smearing of 0.2 eV, extrapolated to none, with spin where the host is Co, and a starting spin on solutes that may keep one. One solute lies in a crystal of 96 to 128 atoms, or at one of three high-angle boundaries in a periodic bicrystal of 80 to 112. The learned potential PET-OMat (or PET-MAD, for Ti, and for O and F in Co, Mo and W) picks up to four sites at each, and DFT relaxes them. The boundaries' widths, the harmonic vibrations and the thermal expansion come from such a potential. White and Coghlan's isotherm combines the sites. Each energy is corrected, from DFT's stress, for the strain that the cell would release if the grain could swell or the boundary widen. The boundary's stiffness is the potential's.", "check_against_measurements": {"summary": "No usable free energy of one solute was found measured in any of these metals, so the checks are on others. On fourteen pairs in Cu, Ni, Al, Pt and Nb, the change between two solutes was 0.28 eV off, against 0.46 for predicting no change, and on ten in Fe it was 0.55 against 0.35, mostly since P and S were 1.1 and 0.7 eV too strong, with nearly every large change in the right direction. The measured values were about 0.6 of ours, so the error grows with the strength. Four pairs in hcp metals were checked, which is too few for a verdict. Ca and Y in Mg (−0.37 and −0.25 eV) were near the −0.32 and −0.27 that we derived from single boundaries' profiles (Mouhib 2024, whose own value from the peak is about −0.16, and Robson 2016). Co and Cr in Zr were too strong by 1.2 and 0.5 eV, against tracer diffusion's −0.07 and 0 (Corvalán Moya 2007), and the cause is unchecked. In an as-grown Ru film, which needn't be at equilibrium, one impurity that segregates in our calculation wasn't enriched at the boundaries (Wang and co-workers). Nothing checks the deepest site or the added volume, and the clean boundaries' energies, which the reports print, failed a check against hot metals, by threefold in W and Mo.", "properties": {"free energy of segregation to the boundaries": {"bar": "unchecked", "least_change_taken_as_resolved": "0.7 eV"}}, "failed": {"a clean boundary's energy": "an error in a change of 0.60 in the logarithm, against a bar of 0.30 and 0.50 for predicting no change"}}, "limits": "Three ordered boundaries stand for a polycrystal's. The sites fill independently, so solutes neither attract nor repel one another, beyond their own images 5 to 10 Å away. Whether the solute would dissolve or precipitate isn't tested. A site is set aside if the boundary rebuilds around it and stays so without the solute. In the small cell one grain can slide about 1 Å towards a solute. Such sites are kept, and their number is rough. A solute with no preference comes out near −0.05 eV, since the sites that are counted can make several monolayers. The boundaries in Ti, hcp Co and Au include twins or other boundaries of low energy, since some that are more general rebuild in the potential. r²SCAN in the DFT code gives hcp Co a fault of −75 mJ/m², against a measured 27 (Korner 1983), and magnetises Pd, which is held nonmagnetic here. The causes are unchecked. A solute with spin starts from one state in each cell, and no lower one is sought. In test cells of non-magnetic metals, of which only Cu's had a grain boundary, other starts lowered none by more than 0.13 eV, except Co in Au (0.7 eV). At the twist boundaries of Ti and hcp Co, the k-mesh lacks some of the cell's symmetry along its long axis, which the DFT code may warn of. The effect wasn't measured.", "values": [{"property": "volume that one dissolved atom adds", "value": 4.742, "unit": "Å³"}, {"property": "free energy of segregation to the boundaries", "value": -0.624, "unit": "eV"}, {"property": "segregation energy at the deepest site that was calculated", "value": -1.024, "unit": "eV"}], "free_energy_of_segregation_eV_by_kelvin": {"400": -0.624, "500": -0.621, "600": -0.618, "700": -0.616, "800": -0.614, "900": -0.613}, "report": "Co is fcc here, with a = 3.514 Å and a bulk modulus of 210 GPa, and is ferromagnetic, with 1.95 µB an atom.\nIn the grain, Mg (in place of one Co, 12 neighbours at 2.56 Å and the next at 3.50) changes the volume by +4.74 Å³, or +44% of one Co atom's. The learned potential PET-OMat relaxed that cell, and r²SCAN relaxed it further.\nThe energy to move one Mg from the grain to each site, without vibrations, so that a negative one attracts it. The learned potential PET-OMat picked and first relaxed these sites, and r²SCAN in the DFT code relaxed them further wherever its forces asked for that. A site's number names a place in that clean boundary, and is the same for every solute in this metal. Its count can take in other sites that are nearly alike.\n  Σ5(210) tilt, clean 1.48 J/m² at 0 K:\n    -0.73 eV, counted as 7.2 sites/nm² (in place of one Co, 0.0 Å from site 3, 12 neighbours at 2.63–2.70 Å and the next at 3.42)\n    -0.58 eV, counted as 14.5 sites/nm² (in place of one Co, 0.4 Å from site 2, 15 neighbours at 2.50–3.15 Å and the next at 3.48)\n  Σ5(310) tilt, clean 1.42 J/m² at 0 K:\n    -1.02 eV, counted as 5.1 sites/nm² (in place of one Co, 0.1 Å from site 2, 14 neighbours at 2.63–2.83 Å and the next at 3.46)\n  Σ5(100) twist, clean 1.22 J/m² at 0 K:\n    -0.58 eV, counted as 6.5 sites/nm² (in place of one Co, with the grains slid, 12 neighbours at 2.62–2.68 Å and the next at 3.37)\nTo the three boundaries together, at 400 K and a quarter of a monolayer, the free energy of segregation is -0.62 eV. It would be -0.61 without the vibrations and thermal expansion, which are the learned potential's, on the structures that it relaxed.", "cells": [{"cell": "clean grain", "dft_version": "0.2.0", "k_mesh": [6, 6, 6], "energy_eV": -554207.6411889852, "stress_GPa": [[0.1289, 0.0, -0.0], [0.0, 0.1289, 0.0], [-0.0, 0.0, 0.1289]], "total_site_moment_bohr_magnetons": 210.28, "start_made_by": "the ideal lattice", "start_angstrom": {"symbols": ["Co", "Co", "Co", "Co", "Co", "Co", "Co", "Co", "Co", "Co", "Co", "Co", "Co", "Co", "Co", "Co", "Co", "Co", "Co", "Co", "Co", "Co", "Co", "Co", "Co", "Co", "Co", "Co", "Co", "Co", "Co", "Co", "Co", "Co", "Co", "Co", "Co", "Co", "Co", "Co", "Co", "Co", "Co", "Co", "Co", "Co", "Co", "Co", "Co", "Co", "Co", "Co", "Co", "Co", "Co", "Co", "Co", "Co", "Co", "Co", "Co", "Co", "Co", "Co", "Co", "Co", "Co", "Co", "Co", "Co", "Co", "Co", "Co", "Co", "Co", "Co", "Co", "Co", "Co", "Co", "Co", "Co", "Co", "Co", "Co", "Co", "Co", "Co", "Co", "Co", "Co", "Co", "Co", "Co", "Co", "Co", "Co", "Co", "Co", "Co", "Co", "Co", "Co", "Co", "Co", "Co", "Co", "Co"], "cell": [[10.5414, 0.0, 0.0], [0.0, 10.5414, 0.0], [0.0, 0.0, 10.5414]], "positions": [[0.0, 0.0, 0.0], [0.0, 1.7569, 1.7569], [1.7569, 0.0, 1.7569], [1.7569, 1.7569, 0.0], [0.0, 0.0, 3.5138], [0.0, 1.7569, 5.2707], [1.7569, 0.0, 5.2707], [1.7569, 1.7569, 3.5138], [0.0, 0.0, 7.0276], [0.0, 1.7569, 8.7845], [1.7569, 0.0, 8.7845], [1.7569, 1.7569, 7.0276], [0.0, 3.5138, 0.0], [0.0, 5.2707, 1.7569], [1.7569, 3.5138, 1.7569], [1.7569, 5.2707, 0.0], [0.0, 3.5138, 3.5138], [0.0, 5.2707, 5.2707], [1.7569, 3.5138, 5.2707], [1.7569, 5.2707, 3.5138], [0.0, 3.5138, 7.0276], [0.0, 5.2707, 8.7845], [1.7569, 3.5138, 8.7845], [1.7569, 5.2707, 7.0276], [0.0, 7.0276, 0.0], [0.0, 8.7845, 1.7569], [1.7569, 7.0276, 1.7569], [1.7569, 8.7845, 0.0], [0.0, 7.0276, 3.5138], [0.0, 8.7845, 5.2707], [1.7569, 7.0276, 5.2707], [1.7569, 8.7845, 3.5138], [0.0, 7.0276, 7.0276], [0.0, 8.7845, 8.7845], [1.7569, 7.0276, 8.7845], [1.7569, 8.7845, 7.0276], [3.5138, 0.0, 0.0], [3.5138, 1.7569, 1.7569], [5.2707, 0.0, 1.7569], [5.2707, 1.7569, 0.0], [3.5138, 0.0, 3.5138], [3.5138, 1.7569, 5.2707], [5.2707, 0.0, 5.2707], [5.2707, 1.7569, 3.5138], [3.5138, 0.0, 7.0276], [3.5138, 1.7569, 8.7845], [5.2707, 0.0, 8.7845], [5.2707, 1.7569, 7.0276], [3.5138, 3.5138, 0.0], [3.5138, 5.2707, 1.7569], [5.2707, 3.5138, 1.7569], [5.2707, 5.2707, 0.0], [3.5138, 3.5138, 3.5138], [3.5138, 5.2707, 5.2707], [5.2707, 3.5138, 5.2707], [5.2707, 5.2707, 3.5138], [3.5138, 3.5138, 7.0276], [3.5138, 5.2707, 8.7845], [5.2707, 3.5138, 8.7845], [5.2707, 5.2707, 7.0276], [3.5138, 7.0276, 0.0], [3.5138, 8.7845, 1.7569], [5.2707, 7.0276, 1.7569], [5.2707, 8.7845, 0.0], [3.5138, 7.0276, 3.5138], [3.5138, 8.7845, 5.2707], [5.2707, 7.0276, 5.2707], [5.2707, 8.7845, 3.5138], [3.5138, 7.0276, 7.0276], [3.5138, 8.7845, 8.7845], [5.2707, 7.0276, 8.7845], [5.2707, 8.7845, 7.0276], [7.0276, 0.0, 0.0], [7.0276, 1.7569, 1.7569], [8.7845, 0.0, 1.7569], [8.7845, 1.7569, 0.0], [7.0276, 0.0, 3.5138], [7.0276, 1.7569, 5.2707], [8.7845, 0.0, 5.2707], [8.7845, 1.7569, 3.5138], [7.0276, 0.0, 7.0276], [7.0276, 1.7569, 8.7845], [8.7845, 0.0, 8.7845], [8.7845, 1.7569, 7.0276], [7.0276, 3.5138, 0.0], [7.0276, 5.2707, 1.7569], [8.7845, 3.5138, 1.7569], [8.7845, 5.2707, 0.0], [7.0276, 3.5138, 3.5138], [7.0276, 5.2707, 5.2707], [8.7845, 3.5138, 5.2707], [8.7845, 5.2707, 3.5138], [7.0276, 3.5138, 7.0276], [7.0276, 5.2707, 8.7845], [8.7845, 3.5138, 8.7845], [8.7845, 5.2707, 7.0276], [7.0276, 7.0276, 0.0], [7.0276, 8.7845, 1.7569], [8.7845, 7.0276, 1.7569], [8.7845, 8.7845, 0.0], [7.0276, 7.0276, 3.5138], [7.0276, 8.7845, 5.2707], [8.7845, 7.0276, 5.2707], [8.7845, 8.7845, 3.5138], [7.0276, 7.0276, 7.0276], [7.0276, 8.7845, 8.7845], [8.7845, 7.0276, 8.7845], [8.7845, 8.7845, 7.0276]]}, "relaxed_by_dft_angstrom": {"symbols": ["Co", "Co", "Co", "Co", "Co", "Co", "Co", "Co", "Co", "Co", "Co", "Co", "Co", "Co", "Co", "Co", "Co", "Co", "Co", "Co", "Co", "Co", "Co", "Co", "Co", "Co", "Co", "Co", "Co", "Co", "Co", "Co", "Co", "Co", "Co", "Co", "Co", "Co", "Co", "Co", "Co", "Co", "Co", "Co", "Co", "Co", "Co", "Co", "Co", "Co", "Co", "Co", "Co", "Co", "Co", "Co", "Co", "Co", "Co", "Co", "Co", "Co", "Co", "Co", "Co", "Co", "Co", "Co", "Co", "Co", "Co", "Co", "Co", "Co", "Co", "Co", "Co", "Co", "Co", "Co", "Co", "Co", "Co", "Co", "Co", "Co", "Co", "Co", "Co", "Co", "Co", "Co", "Co", "Co", "Co", "Co", "Co", "Co", "Co", "Co", "Co", "Co", "Co", "Co", "Co", "Co", "Co", "Co"], "cell": [[10.5414, 0.0, 0.0], [0.0, 10.5414, 0.0], [0.0, 0.0, 10.5414]], "positions": [[0.0, 0.0, 0.0], [0.0, 1.7569, 1.7569], [1.7569, 0.0, 1.7569], [1.7569, 1.7569, 0.0], [0.0, 0.0, 3.5138], [0.0, 1.7569, 5.2707], [1.7569, 0.0, 5.2707], [1.7569, 1.7569, 3.5138], [0.0, 0.0, 7.0276], [0.0, 1.7569, 8.7845], [1.7569, 0.0, 8.7845], [1.7569, 1.7569, 7.0276], [0.0, 3.5138, 0.0], [0.0, 5.2707, 1.7569], [1.7569, 3.5138, 1.7569], [1.7569, 5.2707, 0.0], [0.0, 3.5138, 3.5138], [0.0, 5.2707, 5.2707], [1.7569, 3.5138, 5.2707], [1.7569, 5.2707, 3.5138], [0.0, 3.5138, 7.0276], [0.0, 5.2707, 8.7845], [1.7569, 3.5138, 8.7845], [1.7569, 5.2707, 7.0276], [0.0, 7.0276, 0.0], [0.0, 8.7845, 1.7569], [1.7569, 7.0276, 1.7569], [1.7569, 8.7845, 0.0], [0.0, 7.0276, 3.5138], [0.0, 8.7845, 5.2707], [1.7569, 7.0276, 5.2707], [1.7569, 8.7845, 3.5138], [0.0, 7.0276, 7.0276], [0.0, 8.7845, 8.7845], [1.7569, 7.0276, 8.7845], [1.7569, 8.7845, 7.0276], [3.5138, 0.0, 0.0], [3.5138, 1.7569, 1.7569], [5.2707, 0.0, 1.7569], [5.2707, 1.7569, 0.0], [3.5138, 0.0, 3.5138], [3.5138, 1.7569, 5.2707], [5.2707, 0.0, 5.2707], [5.2707, 1.7569, 3.5138], [3.5138, 0.0, 7.0276], [3.5138, 1.7569, 8.7845], [5.2707, 0.0, 8.7845], [5.2707, 1.7569, 7.0276], [3.5138, 3.5138, 0.0], [3.5138, 5.2707, 1.7569], [5.2707, 3.5138, 1.7569], [5.2707, 5.2707, 0.0], [3.5138, 3.5138, 3.5138], [3.5138, 5.2707, 5.2707], [5.2707, 3.5138, 5.2707], [5.2707, 5.2707, 3.5138], [3.5138, 3.5138, 7.0276], [3.5138, 5.2707, 8.7845], [5.2707, 3.5138, 8.7845], [5.2707, 5.2707, 7.0276], [3.5138, 7.0276, 0.0], [3.5138, 8.7845, 1.7569], [5.2707, 7.0276, 1.7569], [5.2707, 8.7845, 0.0], [3.5138, 7.0276, 3.5138], [3.5138, 8.7845, 5.2707], [5.2707, 7.0276, 5.2707], [5.2707, 8.7845, 3.5138], [3.5138, 7.0276, 7.0276], [3.5138, 8.7845, 8.7845], [5.2707, 7.0276, 8.7845], [5.2707, 8.7845, 7.0276], [7.0276, 0.0, 0.0], [7.0276, 1.7569, 1.7569], [8.7845, 0.0, 1.7569], [8.7845, 1.7569, 0.0], [7.0276, 0.0, 3.5138], [7.0276, 1.7569, 5.2707], [8.7845, 0.0, 5.2707], [8.7845, 1.7569, 3.5138], [7.0276, 0.0, 7.0276], [7.0276, 1.7569, 8.7845], [8.7845, 0.0, 8.7845], [8.7845, 1.7569, 7.0276], [7.0276, 3.5138, 0.0], [7.0276, 5.2707, 1.7569], [8.7845, 3.5138, 1.7569], [8.7845, 5.2707, 0.0], [7.0276, 3.5138, 3.5138], [7.0276, 5.2707, 5.2707], [8.7845, 3.5138, 5.2707], [8.7845, 5.2707, 3.5138], [7.0276, 3.5138, 7.0276], [7.0276, 5.2707, 8.7845], [8.7845, 3.5138, 8.7845], [8.7845, 5.2707, 7.0276], [7.0276, 7.0276, 0.0], [7.0276, 8.7845, 1.7569], [8.7845, 7.0276, 1.7569], [8.7845, 8.7845, 0.0], [7.0276, 7.0276, 3.5138], [7.0276, 8.7845, 5.2707], [8.7845, 7.0276, 5.2707], [8.7845, 8.7845, 3.5138], [7.0276, 7.0276, 7.0276], [7.0276, 8.7845, 8.7845], [8.7845, 7.0276, 8.7845], [8.7845, 8.7845, 7.0276]]}}, {"cell": "grain with one Mg", "site": "in place of one Co, 12 neighbours at 2.56 Å and the next at 3.50", "energy_from_the_grain_eV": 0.0, "dft_version": "0.2.0", "k_mesh": [6, 6, 6], "energy_eV": -551001.6874720016, "stress_GPa": [[-0.7208, -0.0, 0.0], [-0.0, -0.7208, -0.0], [0.0, -0.0, -0.7208]], "total_site_moment_bohr_magnetons": 207.53, "start_made_by": "relaxation in the learned potential PET-OMat", "start_angstrom": {"symbols": ["Mg", "Co", "Co", "Co", "Co", "Co", "Co", "Co", "Co", "Co", "Co", "Co", "Co", "Co", "Co", "Co", "Co", "Co", "Co", "Co", "Co", "Co", "Co", "Co", "Co", "Co", "Co", "Co", "Co", "Co", "Co", "Co", "Co", "Co", "Co", "Co", "Co", "Co", "Co", "Co", "Co", "Co", "Co", "Co", "Co", "Co", "Co", "Co", "Co", "Co", "Co", "Co", "Co", "Co", "Co", "Co", "Co", "Co", "Co", "Co", "Co", "Co", "Co", "Co", "Co", "Co", "Co", "Co", "Co", "Co", "Co", "Co", "Co", "Co", "Co", "Co", "Co", "Co", "Co", "Co", "Co", "Co", "Co", "Co", "Co", "Co", "Co", "Co", "Co", "Co", "Co", "Co", "Co", "Co", "Co", "Co", "Co", "Co", "Co", "Co", "Co", "Co", "Co", "Co", "Co", "Co", "Co", "Co"], "cell": [[10.5414, 0.0, 0.0], [0.0, 10.5414, 0.0], [0.0, 0.0, 10.5414]], "positions": [[0.001141, 0.002503, 0.005775], [0.001141, 1.822151, 1.825423], [1.820789, 0.002503, 1.825423], [1.820789, 1.822151, 0.005775], [0.001141, 0.002503, 3.491267], [0.001141, 1.753662, 5.276475], [1.7523, 0.002503, 5.276475], [1.765772, 1.767133, 3.527672], [0.001141, 0.002503, 7.061683], [0.001141, 1.822151, 8.727527], [1.820789, 0.002503, 8.727527], [1.765772, 1.767133, 7.025279], [0.001141, 3.487995, 0.005775], [0.001141, 5.273203, 1.756934], [1.765772, 3.5244, 1.770405], [1.7523, 5.273203, 0.005775], [0.001141, 3.524901, 3.528173], [0.001141, 5.273203, 5.276475], [1.760624, 3.521377, 5.276475], [1.760624, 5.273203, 3.524649], [0.001141, 3.524901, 7.024777], [0.001141, 5.273203, 8.796016], [1.765772, 3.5244, 8.782545], [1.760624, 5.273203, 7.028301], [0.001141, 7.058411, 0.005775], [0.001141, 8.724255, 1.825423], [1.765772, 7.022007, 1.770405], [1.820789, 8.724255, 0.005775], [0.001141, 7.021505, 3.528173], [0.001141, 8.792745, 5.276475], [1.760624, 7.02503, 5.276475], [1.765772, 8.779273, 3.527672], [0.001141, 7.021505, 7.024777], [0.001141, 8.724255, 8.727527], [1.765772, 7.022007, 8.782545], [1.765772, 8.779273, 7.025279], [3.486633, 0.002503, 0.005775], [3.523038, 1.767133, 1.770405], [5.271841, 0.002503, 1.756934], [5.271841, 1.753662, 0.005775], [3.52354, 0.002503, 3.528173], [3.520015, 1.761986, 5.276475], [5.271841, 0.002503, 5.276475], [5.271841, 1.761986, 3.524649], [3.52354, 0.002503, 7.024777], [3.523038, 1.767133, 8.782545], [5.271841, 0.002503, 8.796016], [5.271841, 1.761986, 7.028301], [3.52354, 3.524901, 0.005775], [3.520015, 5.273203, 1.765258], [5.271841, 3.521377, 1.765258], [5.271841, 5.273203, 0.005775], [3.519017, 3.520379, 3.523651], [3.516626, 5.273203, 5.276475], [5.271841, 3.517988, 5.276475], [5.271841, 5.273203, 3.52126], [3.519017, 3.520379, 7.029299], [3.520015, 5.273203, 8.787692], [5.271841, 3.521377, 8.787692], [5.271841, 5.273203, 7.03169], [3.52354, 7.021505, 0.005775], [3.523038, 8.779273, 1.770405], [5.271841, 7.02503, 1.765258], [5.271841, 8.792745, 0.005775], [3.519017, 7.026027, 3.523651], [3.520015, 8.78442, 5.276475], [5.271841, 7.028418, 5.276475], [5.271841, 8.78442, 3.524649], [3.519017, 7.026027, 7.029299], [3.523038, 8.779273, 8.782545], [5.271841, 7.02503, 8.787692], [5.271841, 8.78442, 7.028301], [7.057049, 0.002503, 0.005775], [7.020645, 1.767133, 1.770405], [8.722894, 0.002503, 1.825423], [8.722894, 1.822151, 0.005775], [7.020143, 0.002503, 3.528173], [7.023668, 1.761986, 5.276475], [8.791383, 0.002503, 5.276475], [8.777911, 1.767133, 3.527672], [7.020143, 0.002503, 7.024777], [7.020645, 1.767133, 8.782545], [8.722894, 0.002503, 8.727527], [8.777911, 1.767133, 7.025279], [7.020143, 3.524901, 0.005775], [7.023668, 5.273203, 1.765258], [8.777911, 3.5244, 1.770405], [8.791383, 5.273203, 0.005775], [7.024666, 3.520379, 3.523651], [7.027057, 5.273203, 5.276475], [8.783059, 3.521377, 5.276475], [8.783059, 5.273203, 3.524649], [7.024666, 3.520379, 7.029299], [7.023668, 5.273203, 8.787692], [8.777911, 3.5244, 8.782545], [8.783059, 5.273203, 7.028301], [7.020143, 7.021505, 0.005775], [7.020645, 8.779273, 1.770405], [8.777911, 7.022007, 1.770405], [8.722894, 8.724255, 0.005775], [7.024666, 7.026027, 3.523651], [7.023668, 8.78442, 5.276475], [8.783059, 7.02503, 5.276475], [8.777911, 8.779273, 3.527672], [7.024666, 7.026027, 7.029299], [7.020645, 8.779273, 8.782545], [8.777911, 7.022007, 8.782545], [8.777911, 8.779273, 7.025279]]}, "relaxed_by_dft_angstrom": {"symbols": ["Mg", "Co", "Co", "Co", "Co", "Co", "Co", "Co", "Co", "Co", "Co", "Co", "Co", "Co", "Co", "Co", "Co", "Co", "Co", "Co", "Co", "Co", "Co", "Co", "Co", "Co", "Co", "Co", "Co", "Co", "Co", "Co", "Co", "Co", "Co", "Co", "Co", "Co", "Co", "Co", "Co", "Co", "Co", "Co", "Co", "Co", "Co", "Co", "Co", "Co", "Co", "Co", "Co", "Co", "Co", "Co", "Co", "Co", "Co", "Co", "Co", "Co", "Co", "Co", "Co", "Co", "Co", "Co", "Co", "Co", "Co", "Co", "Co", "Co", "Co", "Co", "Co", "Co", "Co", "Co", "Co", "Co", "Co", "Co", "Co", "Co", "Co", "Co", "Co", "Co", "Co", "Co", "Co", "Co", "Co", "Co", "Co", "Co", "Co", "Co", "Co", "Co", "Co", "Co", "Co", "Co", "Co", "Co"], "cell": [[10.5414, 0.0, 0.0], [0.0, 10.5414, 0.0], [0.0, 0.0, 10.5414]], "positions": [[0.001141, 0.002503, 0.005775], [0.001141, 1.809254, 1.812526], [1.807892, 0.002503, 1.812526], [1.807892, 1.809254, 0.005775], [0.001141, 0.002503, 3.501031], [0.001141, 1.75613, 5.276475], [1.754768, 0.002503, 5.276475], [1.76698, 1.768342, 3.527616], [0.001141, 0.002503, 7.051919], [0.001141, 1.809254, 8.740424], [1.807892, 0.002503, 8.740424], [1.76698, 1.768342, 7.025334], [0.001141, 3.497759, 0.005775], [0.001141, 5.273203, 1.759402], [1.76698, 3.524344, 1.771614], [1.754768, 5.273203, 0.005775], [0.001141, 3.523684, 3.526956], [0.001141, 5.273203, 5.276475], [1.760661, 3.521183, 5.276475], [1.760661, 5.273203, 3.524455], [0.001141, 3.523684, 7.025994], [0.001141, 5.273203, 8.793548], [1.76698, 3.524344, 8.781336], [1.760661, 5.273203, 7.028495], [0.001141, 7.048648, 0.005775], [0.001141, 8.737152, 1.812526], [1.76698, 7.022062, 1.771614], [1.807892, 8.737152, 0.005775], [0.001141, 7.022722, 3.526956], [0.001141, 8.790276, 5.276475], [1.760661, 7.025223, 5.276475], [1.76698, 8.778064, 3.527616], [0.001141, 7.022722, 7.025994], [0.001141, 8.737152, 8.740424], [1.76698, 7.022062, 8.781336], [1.76698, 8.778064, 7.025334], [3.496397, 0.002503, 0.005775], [3.522982, 1.768342, 1.771614], [5.271841, 0.002503, 1.759402], [5.271841, 1.75613, 0.005775], [3.522322, 0.002503, 3.526956], [3.519821, 1.762023, 5.276475], [5.271841, 0.002503, 5.276475], [5.271841, 1.762023, 3.524455], [3.522322, 0.002503, 7.025994], [3.522982, 1.768342, 8.781336], [5.271841, 0.002503, 8.793548], [5.271841, 1.762023, 7.028495], [3.522322, 3.523684, 0.005775], [3.519821, 5.273203, 1.765295], [5.271841, 3.521183, 1.765295], [5.271841, 5.273203, 0.005775], [3.518448, 3.51981, 3.523082], [3.517037, 5.273203, 5.276475], [5.271841, 3.518399, 5.276475], [5.271841, 5.273203, 3.521671], [3.518448, 3.51981, 7.029868], [3.519821, 5.273203, 8.787656], [5.271841, 3.521183, 8.787656], [5.271841, 5.273203, 7.031279], [3.522322, 7.022722, 0.005775], [3.522982, 8.778064, 1.771614], [5.271841, 7.025223, 1.765295], [5.271841, 8.790276, 0.005775], [3.518448, 7.026596, 3.523082], [3.519821, 8.784384, 5.276475], [5.271841, 7.028007, 5.276475], [5.271841, 8.784384, 3.524455], [3.518448, 7.026596, 7.029868], [3.522982, 8.778064, 8.781336], [5.271841, 7.025223, 8.787656], [5.271841, 8.784384, 7.028495], [7.047286, 0.002503, 0.005775], [7.0207, 1.768342, 1.771614], [8.735791, 0.002503, 1.812526], [8.735791, 1.809254, 0.005775], [7.021361, 0.002503, 3.526956], [7.023861, 1.762023, 5.276475], [8.788914, 0.002503, 5.276475], [8.776703, 1.768342, 3.527616], [7.021361, 0.002503, 7.025994], [7.0207, 1.768342, 8.781336], [8.735791, 0.002503, 8.740424], [8.776703, 1.768342, 7.025334], [7.021361, 3.523684, 0.005775], [7.023861, 5.273203, 1.765295], [8.776703, 3.524344, 1.771614], [8.788914, 5.273203, 0.005775], [7.025234, 3.51981, 3.523082], [7.026645, 5.273203, 5.276475], [8.783022, 3.521183, 5.276475], [8.783022, 5.273203, 3.524455], [7.025234, 3.51981, 7.029868], [7.023861, 5.273203, 8.787656], [8.776703, 3.524344, 8.781336], [8.783022, 5.273203, 7.028495], [7.021361, 7.022722, 0.005775], [7.0207, 8.778064, 1.771614], [8.776703, 7.022062, 1.771614], [8.735791, 8.737152, 0.005775], [7.025234, 7.026596, 3.523082], [7.023861, 8.784384, 5.276475], [8.783022, 7.025223, 5.276475], [8.776703, 8.778064, 3.527616], [7.025234, 7.026596, 7.029868], [7.0207, 8.778064, 8.781336], [8.776703, 7.022062, 8.781336], [8.776703, 8.778064, 7.025334]]}}, {"cell": "clean Σ5(210) tilt boundary", "dft_version": "0.2.0", "k_mesh": [5, 4, 2], "energy_eV": -451566.4246210194, "stress_GPa": [[1.6314, -0.0106, 0.0351], [-0.0106, 3.216, 0.0229], [0.0351, 0.0229, 0.1059]], "total_site_moment_bohr_magnetons": 171.86, "start_made_by": "relaxation in the learned potential PET-OMat", "start_angstrom": {"symbols": ["Co", "Co", "Co", "Co", "Co", "Co", "Co", "Co", "Co", "Co", "Co", "Co", "Co", "Co", "Co", "Co", "Co", "Co", "Co", "Co", "Co", "Co", "Co", "Co", "Co", "Co", "Co", "Co", "Co", "Co", "Co", "Co", "Co", "Co", "Co", "Co", "Co", "Co", "Co", "Co", "Co", "Co", "Co", "Co", "Co", "Co", "Co", "Co", "Co", "Co", "Co", "Co", "Co", "Co", "Co", "Co", "Co", "Co", "Co", "Co", "Co", "Co", "Co", "Co", "Co", "Co", "Co", "Co", "Co", "Co", "Co", "Co", "Co", "Co", "Co", "Co", "Co", "Co", "Co", "Co", "Co", "Co", "Co", "Co", "Co", "Co", "Co", "Co"], "cell": [[7.0276, 0.0, 0.0], [0.0, 7.857096, -0.0], [-1.7569, -0.78571, 17.805987]], "positions": [[1.753147, 3.133728, 14.070207], [3.510207, 4.693011, 14.590036], [1.753363, 6.259583, 15.442981], [1.753302, 3.944539, 16.295298], [3.510115, 5.486709, 17.005949], [5.267083, -0.78548, 17.817278], [1.753352, 1.585137, 0.82262], [3.510165, 3.127307, 1.533271], [3.510104, 0.812263, 2.385587], [1.75326, 2.378835, 3.238532], [3.510319, 3.938118, 3.758361], [1.752694, 5.520577, 12.975297], [1.753119, 3.137698, 11.877654], [3.509909, 4.696283, 11.354159], [3.509965, 2.325697, 10.513047], [1.753144, 3.947771, 9.649158], [1.753283, 1.571649, 8.914284], [3.510322, 3.124075, 8.17941], [1.753502, 4.74615, 7.315522], [1.753558, 2.375563, 6.474409], [3.510348, 3.934149, 5.950914], [3.510773, 1.551269, 4.853271], [3.510047, 7.062276, 14.070207], [5.267107, 0.764463, 14.590036], [3.510263, 2.331036, 15.442981], [3.510202, 0.015991, 16.295298], [5.267015, 1.558161, 17.005949], [-0.003617, 3.143068, 17.817278], [3.510252, 5.513685, 0.82262], [5.267065, 7.055855, 1.533271], [5.267004, 4.740811, 2.385587], [3.51016, 6.307383, 3.238532], [5.267219, 0.00957, 3.758361], [3.509594, 1.59203, 12.975297], [3.510019, 7.066245, 11.877654], [5.266809, 0.767735, 11.354159], [5.266865, 6.254244, 10.513047], [3.510044, 0.019223, 9.649158], [3.510183, 5.500197, 8.914284], [5.267222, 7.052623, 8.17941], [3.510402, 0.817602, 7.315522], [3.510458, 6.304111, 6.474409], [5.267248, 0.005601, 5.950914], [5.267673, 5.479817, 4.853271], [5.266947, 3.133728, 14.070207], [-0.003593, 4.693011, 14.590036], [5.267163, 6.259583, 15.442981], [5.267102, 3.944539, 16.295298], [-0.003685, 5.486709, 17.005949], [1.753283, -0.78548, 17.817278], [5.267152, 1.585137, 0.82262], [-0.003635, 3.127307, 1.533271], [-0.003696, 0.812263, 2.385587], [5.26706, 2.378835, 3.238532], [-0.003481, 3.938118, 3.758361], [5.266494, 5.520577, 12.975297], [5.266919, 3.137698, 11.877654], [-0.003891, 4.696283, 11.354159], [-0.003835, 2.325697, 10.513047], [5.266944, 3.947771, 9.649158], [5.267083, 1.571649, 8.914284], [-0.003478, 3.124075, 8.17941], [5.267302, 4.74615, 7.315522], [5.267358, 2.375563, 6.474409], [-0.003452, 3.934149, 5.950914], [-0.003027, 1.551269, 4.853271], [-0.003753, 7.062276, 14.070207], [1.753307, 0.764463, 14.590036], [-0.003537, 2.331036, 15.442981], [-0.003598, 0.015991, 16.295298], [1.753215, 1.558161, 17.005949], [3.510183, 3.143068, 17.817278], [-0.003548, 5.513685, 0.82262], [1.753265, 7.055855, 1.533271], [1.753204, 4.740811, 2.385587], [-0.00364, 6.307383, 3.238532], [1.753419, 0.00957, 3.758361], [-0.004206, 1.59203, 12.975297], [-0.003781, 7.066245, 11.877654], [1.753009, 0.767735, 11.354159], [1.753065, 6.254244, 10.513047], [-0.003756, 0.019223, 9.649158], [-0.003617, 5.500197, 8.914284], [1.753422, 7.052623, 8.17941], [-0.003398, 0.817602, 7.315522], [-0.003342, 6.304111, 6.474409], [1.753448, 0.005601, 5.950914], [1.753873, 5.479817, 4.853271]]}, "relaxed_by_dft_angstrom": {"symbols": ["Co", "Co", "Co", "Co", "Co", "Co", "Co", "Co", "Co", "Co", "Co", "Co", "Co", "Co", "Co", "Co", "Co", "Co", "Co", "Co", "Co", "Co", "Co", "Co", "Co", "Co", "Co", "Co", "Co", "Co", "Co", "Co", "Co", "Co", "Co", "Co", "Co", "Co", "Co", "Co", "Co", "Co", "Co", "Co", "Co", "Co", "Co", "Co", "Co", "Co", "Co", "Co", "Co", "Co", "Co", "Co", "Co", "Co", "Co", "Co", "Co", "Co", "Co", "Co", "Co", "Co", "Co", "Co", "Co", "Co", "Co", "Co", "Co", "Co", "Co", "Co", "Co", "Co", "Co", "Co", "Co", "Co", "Co", "Co", "Co", "Co", "Co", "Co"], "cell": [[7.0276, 0.0, 0.0], [0.0, 7.857096, 0.0], [-1.7569, -0.78571, 17.805987]], "positions": [[1.753403, 3.126752, 14.063715], [3.510309, 4.68473, 14.605615], [1.753304, 6.254845, 15.459917], [1.75337, 3.94184, 16.287407], [3.510266, 5.491234, 17.007361], [5.267083, -0.78548, 17.817278], [1.753201, 1.580612, 0.821207], [3.510097, 3.130007, 1.541161], [3.510163, 0.817001, 2.368651], [1.753158, 2.387116, 3.222953], [3.510063, 3.945094, 3.764853], [1.753025, 5.52484, 12.976732], [1.752983, 3.131037, 11.879602], [3.509924, 4.687573, 11.351225], [3.509956, 2.321942, 10.498071], [1.753191, 3.946679, 9.653115], [1.753283, 1.571649, 8.914284], [3.510276, 3.125167, 8.175454], [1.753511, 4.749904, 7.330497], [1.753543, 2.384273, 6.477343], [3.510484, 3.940809, 5.948966], [3.510442, 1.547006, 4.851836], [3.510303, 7.0553, 14.063715], [5.267209, 0.756182, 14.605615], [3.510204, 2.326297, 15.459917], [3.51027, 0.013292, 16.287407], [5.267166, 1.562686, 17.007361], [-0.003617, 3.143068, 17.817278], [3.510101, 5.50916, 0.821207], [5.266997, 7.058555, 1.541161], [5.267063, 4.745549, 2.368651], [3.510058, 6.315664, 3.222953], [5.266963, 0.016546, 3.764853], [3.509925, 1.596292, 12.976732], [3.509883, 7.059585, 11.879602], [5.266824, 0.759025, 11.351225], [5.266856, 6.25049, 10.498071], [3.510091, 0.018131, 9.653115], [3.510183, 5.500197, 8.914284], [5.267176, 7.053715, 8.175454], [3.510411, 0.821356, 7.330497], [3.510443, 6.312821, 6.477343], [5.267384, 0.012261, 5.948966], [5.267342, 5.475554, 4.851836], [5.267203, 3.126752, 14.063715], [-0.003491, 4.68473, 14.605615], [5.267104, 6.254845, 15.459917], [5.26717, 3.94184, 16.287407], [-0.003534, 5.491234, 17.007361], [1.753283, -0.78548, 17.817278], [5.267001, 1.580612, 0.821207], [-0.003703, 3.130007, 1.541161], [-0.003637, 0.817001, 2.368651], [5.266958, 2.387116, 3.222953], [-0.003737, 3.945094, 3.764853], [5.266825, 5.52484, 12.976732], [5.266783, 3.131037, 11.879602], [-0.003876, 4.687573, 11.351225], [-0.003844, 2.321942, 10.498071], [5.266991, 3.946679, 9.653115], [5.267083, 1.571649, 8.914284], [-0.003524, 3.125167, 8.175454], [5.267311, 4.749904, 7.330497], [5.267343, 2.384273, 6.477343], [-0.003316, 3.940809, 5.948966], [-0.003358, 1.547006, 4.851836], [-0.003497, 7.0553, 14.063715], [1.753409, 0.756182, 14.605615], [-0.003596, 2.326297, 15.459917], [-0.00353, 0.013292, 16.287407], [1.753366, 1.562686, 17.007361], [3.510183, 3.143068, 17.817278], [-0.003699, 5.50916, 0.821207], [1.753197, 7.058555, 1.541161], [1.753263, 4.745549, 2.368651], [-0.003742, 6.315664, 3.222953], [1.753163, 0.016546, 3.764853], [-0.003875, 1.596292, 12.976732], [-0.003917, 7.059585, 11.879602], [1.753024, 0.759025, 11.351225], [1.753056, 6.25049, 10.498071], [-0.003709, 0.018131, 9.653115], [-0.003617, 5.500197, 8.914284], [1.753376, 7.053715, 8.175454], [-0.003389, 0.821356, 7.330497], [-0.003357, 6.312821, 6.477343], [1.753584, 0.012261, 5.948966], [1.753542, 5.475554, 4.851836]]}}, {"cell": "Σ5(210) tilt boundary with one Mg", "site": "in place of one Co, 0.0 Å from site 3, 12 neighbours at 2.63–2.70 Å and the next at 3.42", "energy_from_the_grain_eV": -0.73, "dft_version": "0.2.0", "k_mesh": [5, 4, 2], "energy_eV": -448361.18572665664, "stress_GPa": [[0.414, -0.0109, 0.0321], [-0.0109, 2.2096, -0.0008], [0.0321, -0.0008, -1.3838]], "total_site_moment_bohr_magnetons": 169.01, "start_made_by": "relaxation in the learned potential PET-OMat", "start_angstrom": {"symbols": ["Co", "Co", "Co", "Co", "Co", "Co", "Co", "Co", "Co", "Co", "Co", "Co", "Co", "Co", "Co", "Co", "Co", "Co", "Co", "Co", "Co", "Co", "Co", "Co", "Co", "Co", "Co", "Co", "Co", "Co", "Co", "Co", "Co", "Co", "Co", "Co", "Co", "Co", "Co", "Co", "Co", "Co", "Co", "Co", "Co", "Co", "Co", "Co", "Co", "Co", "Co", "Co", "Co", "Co", "Co", "Co", "Co", "Co", "Co", "Co", "Co", "Co", "Co", "Co", "Co", "Co", "Co", "Co", "Co", "Co", "Co", "Co", "Co", "Co", "Co", "Co", "Co", "Mg", "Co", "Co", "Co", "Co", "Co", "Co", "Co", "Co", "Co", "Co"], "cell": [[7.0276, 0.0, 0.0], [0.0, 7.857096, 0.0], [-1.7569, -0.78571, 17.805987]], "positions": [[1.827164, 3.151723, 14.080319], [3.510229, 4.706365, 14.685164], [1.750623, 6.243707, 15.482453], [1.74956, 3.940419, 16.324291], [3.510078, 5.489069, 17.044474], [5.277562, -0.790547, 17.837567], [1.752838, 1.578561, 0.838433], [3.509227, 3.132882, 1.568471], [3.508977, 0.822467, 2.380154], [1.752932, 2.394551, 3.239097], [3.510484, 3.956608, 3.773643], [1.786847, 5.512133, 12.981462], [1.826143, 3.15763, 11.876564], [3.509468, 4.713562, 11.280482], [3.51027, 2.3312, 10.442748], [1.750361, 3.950301, 9.630695], [1.752497, 1.58201, 8.8752], [3.510488, 3.134542, 8.150487], [1.749483, 4.758346, 7.322576], [1.753201, 2.397685, 6.448715], [3.510599, 3.96039, 5.946827], [3.509807, 1.552554, 4.849332], [3.510446, 7.048447, 14.070838], [5.208504, 0.744762, 14.72868], [3.509886, 2.332241, 15.530686], [3.510102, -0.002086, 16.322037], [5.268877, 1.56395, 17.051727], [-0.003696, 3.14258, 17.850027], [3.507421, 5.511221, 0.844805], [5.266677, 7.064078, 1.556944], [5.26614, 4.75605, 2.387823], [3.510349, 6.326064, 3.241032], [5.26657, 0.026717, 3.770682], [3.508485, 1.562553, 12.979286], [3.509798, 7.058821, 11.881553], [5.212182, 0.75291, 11.233523], [5.269751, 6.244899, 10.488099], [3.510362, 0.009906, 9.62688], [3.510409, 5.507484, 8.886513], [5.281646, 7.054659, 8.167411], [3.510547, 0.828127, 7.315617], [3.510115, 6.326674, 6.470751], [5.269811, 0.020504, 5.949252], [5.268152, 5.48805, 4.85566], [5.193698, 3.151601, 14.080015], [-0.003997, 4.64051, 14.577488], [5.269612, 6.243771, 15.482893], [5.270617, 3.940477, 16.323925], [-0.003761, 5.488351, 17.016896], [1.742326, -0.790483, 17.837316], [5.266864, 1.579028, 0.845899], [-0.003282, 3.132519, 1.5672], [-0.00264, 0.822534, 2.380812], [5.266792, 2.395865, 3.242382], [-0.004112, 3.957721, 3.769962], [5.232707, 5.512248, 12.981726], [5.194094, 3.158189, 11.87669], [-0.004221, 4.646193, 11.391886], [-0.004029, 2.364793, 10.4314], [5.270107, 3.950589, 9.630723], [5.268006, 1.582181, 8.875603], [-0.003469, 3.13242, 8.152915], [5.271481, 4.758113, 7.322311], [5.266764, 2.397619, 6.447673], [-0.002832, 3.954227, 5.94098], [-0.00246, 1.551666, 4.850506], [-0.00335, 6.987448, 14.079181], [1.811724, 0.74448, 14.730163], [-0.003641, 2.36481, 15.540579], [-0.003521, 0.021754, 16.282103], [1.751511, 1.564397, 17.052705], [3.509968, 3.145837, 17.855091], [-0.001472, 5.510971, 0.84501], [1.752977, 7.058811, 1.554452], [1.753842, 4.75528, 2.392618], [-0.004461, 6.327021, 3.240691], [1.753645, 0.024432, 3.770693], [-0.002923, 1.603602, 12.982861], [-0.002978, 6.993668, 11.875441], [1.807247, 0.753216, 11.231487], [1.750483, 6.244925, 10.487075], [-0.003794, 0.034317, 9.668994], [-0.003673, 5.502444, 8.919842], [1.73923, 7.054978, 8.16746], [-0.003514, 0.829129, 7.323122], [-0.003788, 6.320291, 6.476877], [1.751726, 0.020598, 5.94941], [1.752993, 5.488144, 4.856165]]}, "relaxed_by_dft_angstrom": {"symbols": ["Co", "Co", "Co", "Co", "Co", "Co", "Co", "Co", "Co", "Co", "Co", "Co", "Co", "Co", "Co", "Co", "Co", "Co", "Co", "Co", "Co", "Co", "Co", "Co", "Co", "Co", "Co", "Co", "Co", "Co", "Co", "Co", "Co", "Co", "Co", "Co", "Co", "Co", "Co", "Co", "Co", "Co", "Co", "Co", "Co", "Co", "Co", "Co", "Co", "Co", "Co", "Co", "Co", "Co", "Co", "Co", "Co", "Co", "Co", "Co", "Co", "Co", "Co", "Co", "Co", "Co", "Co", "Co", "Co", "Co", "Co", "Co", "Co", "Co", "Co", "Co", "Co", "Mg", "Co", "Co", "Co", "Co", "Co", "Co", "Co", "Co", "Co", "Co"], "cell": [[7.0276, 0.0, 0.0], [0.0, 7.857096, 0.0], [-1.7569, -0.78571, 17.805987]], "positions": [[1.83841, 3.154069, 14.08217], [3.510416, 4.713597, 14.683984], [1.745436, 6.239208, 15.483661], [1.748923, 3.934407, 16.324543], [3.510068, 5.48431, 17.03637], [5.272978, -0.791266, 17.839883], [1.753218, 1.58169, 0.83899], [3.507828, 3.133536, 1.562201], [3.509342, 0.8235, 2.385769], [1.753245, 2.395904, 3.245742], [3.509396, 3.953266, 3.76938], [1.783997, 5.512685, 12.981935], [1.833346, 3.164227, 11.878883], [3.509946, 4.722242, 11.280856], [3.510088, 2.338248, 10.434529], [1.749461, 3.944712, 9.629905], [1.756081, 1.578154, 8.879069], [3.510284, 3.133436, 8.147383], [1.753847, 4.757668, 7.321895], [1.753746, 2.397139, 6.453704], [3.510003, 3.956336, 5.940947], [3.509419, 1.547578, 4.848497], [3.510376, 7.045897, 14.074349], [5.222615, 0.736127, 14.710267], [3.510127, 2.334357, 15.537982], [3.510159, -0.00631, 16.328258], [5.265771, 1.557835, 17.050251], [-0.00369, 3.142175, 17.852158], [3.508412, 5.512212, 0.84541], [5.266579, 7.061704, 1.558643], [5.26726, 4.758759, 2.39425], [3.510874, 6.326141, 3.249887], [5.267588, 0.026173, 3.768294], [3.509962, 1.575777, 12.981375], [3.509824, 7.058632, 11.882231], [5.224188, 0.74913, 11.24762], [5.274676, 6.242758, 10.488246], [3.510145, 0.009525, 9.622238], [3.510165, 5.503029, 8.89646], [5.273084, 7.055402, 8.165392], [3.510413, 0.827511, 7.314097], [3.509908, 6.324808, 6.454205], [5.272337, 0.020328, 5.947437], [5.269787, 5.483928, 4.854474], [5.181879, 3.1539, 14.082128], [-0.003611, 4.650681, 14.593558], [5.274831, 6.239224, 15.4839], [5.271422, 3.93415, 16.324399], [-0.003551, 5.486562, 17.02421], [1.747324, -0.791198, 17.839826], [5.266846, 1.582581, 0.8437], [-0.00162, 3.13405, 1.562645], [-0.003237, 0.824043, 2.38577], [5.266555, 2.397181, 3.248577], [-0.003268, 3.952001, 3.770852], [5.236231, 5.512743, 12.981596], [5.186595, 3.164388, 11.878917], [-0.003748, 4.661413, 11.368126], [-0.003788, 2.351261, 10.450169], [5.270625, 3.944667, 9.629869], [5.264388, 1.578113, 8.878617], [-0.00355, 3.131766, 8.152672], [5.2667, 4.757568, 7.321115], [5.267194, 2.396673, 6.452323], [-0.003149, 3.955887, 5.943875], [-0.00263, 1.552322, 4.848415], [-0.003719, 7.017342, 14.078843], [1.798046, 0.735962, 14.709561], [-0.003698, 2.347739, 15.516914], [-0.003761, 0.008372, 16.304301], [1.754255, 1.557677, 17.049845], [3.509986, 3.145235, 17.857483], [-0.002089, 5.512191, 0.844733], [1.753422, 7.05894, 1.556237], [1.75282, 4.756964, 2.392268], [-0.004817, 6.326058, 3.246182], [1.752309, 0.023837, 3.76799], [-0.003715, 1.630047, 12.985742], [-0.003744, 7.02736, 11.876708], [1.796157, 0.748755, 11.248118], [1.745261, 6.242608, 10.488362], [-0.003724, 0.021176, 9.643625], [-0.003596, 5.501956, 8.91048], [1.747315, 7.055462, 8.165322], [-0.003445, 0.830085, 7.323467], [-0.002946, 6.321323, 6.4716], [1.748321, 0.021729, 5.947216], [1.750762, 5.484121, 4.854123]]}}, {"cell": "Σ5(210) tilt boundary with one Mg", "site": "in place of one Co, 0.4 Å from site 2, 15 neighbours at 2.50–3.15 Å and the next at 3.48", "energy_from_the_grain_eV": -0.583, "dft_version": "0.2.0", "k_mesh": [5, 4, 2], "energy_eV": -448361.0475910241, "stress_GPa": [[0.3208, -0.0111, 0.0315], [-0.0111, 1.9817, -0.5725], [0.0315, -0.5725, -1.1453]], "total_site_moment_bohr_magnetons": 169.2, "start_made_by": "relaxation in the learned potential PET-OMat", "start_angstrom": {"symbols": ["Co", "Co", "Co", "Co", "Co", "Co", "Co", "Co", "Co", "Co", "Co", "Co", "Co", "Co", "Co", "Co", "Co", "Co", "Co", "Co", "Co", "Co", "Co", "Co", "Co", "Co", "Co", "Co", "Co", "Co", "Co", "Co", "Co", "Co", "Co", "Co", "Co", "Co", "Co", "Co", "Co", "Co", "Co", "Co", "Co", "Co", "Co", "Co", "Co", "Co", "Co", "Co", "Co", "Co", "Co", "Co", "Co", "Mg", "Co", "Co", "Co", "Co", "Co", "Co", "Co", "Co", "Co", "Co", "Co", "Co", "Co", "Co", "Co", "Co", "Co", "Co", "Co", "Co", "Co", "Co", "Co", "Co", "Co", "Co", "Co", "Co", "Co", "Co"], "cell": [[7.0276, 0.0, 0.0], [0.0, 7.857096, 0.0], [-1.7569, -0.78571, 17.805987]], "positions": [[1.743903, 3.22307, 14.030152], [3.509889, 4.731108, 14.702173], [1.753137, 6.325201, 15.514223], [1.749699, 3.986973, 16.303572], [3.509641, 5.544504, 17.041425], [5.26744, -0.733043, 17.842671], [1.753044, 1.627323, 0.833777], [3.509914, 3.17052, 1.546213], [3.509224, 0.861146, 2.380084], [1.75351, 2.426075, 3.241848], [3.510114, 3.986378, 3.754855], [1.887904, 5.651574, 13.065846], [1.904958, 2.963513, 11.86555], [3.510333, 4.663447, 11.32093], [3.50938, 2.214869, 10.379517], [1.766882, 3.880505, 9.655334], [1.736628, 1.512644, 8.881867], [3.511078, 3.079848, 8.15366], [1.759656, 4.69639, 7.3175], [1.750824, 2.343577, 6.466954], [3.510967, 3.896066, 5.929497], [3.509688, 1.540101, 4.851247], [3.509833, 7.134333, 14.105524], [5.298057, 0.82079, 14.621789], [3.510144, 2.378364, 15.439735], [3.510028, 0.075627, 16.313945], [5.268441, 1.614863, 17.011715], [-0.004314, 3.185508, 17.825237], [3.510068, 5.552249, 0.834287], [5.265584, 7.103582, 1.559862], [5.268956, 4.786822, 2.368303], [3.510108, 6.354323, 3.249515], [5.269157, 0.05498, 3.766836], [3.510759, 1.513282, 12.981584], [3.510762, 7.039998, 11.873025], [5.25974, 0.687277, 11.29912], [5.260935, 6.211934, 10.477254], [3.509947, -0.073541, 9.623679], [3.510354, 5.435195, 8.895242], [5.266631, 6.991708, 8.158924], [3.510615, 0.772667, 7.316768], [3.510122, 6.26819, 6.464704], [5.269486, -0.029872, 5.94233], [5.274536, 5.468836, 4.851675], [5.276836, 3.223396, 14.029106], [-0.003373, 4.759905, 14.672129], [5.267032, 6.32493, 15.514381], [5.270168, 3.986537, 16.302278], [-0.003498, 5.542496, 17.035828], [1.752077, -0.732493, 17.842583], [5.266373, 1.629413, 0.840271], [-0.004175, 3.172429, 1.549113], [-0.003162, 0.862325, 2.377726], [5.265926, 2.426184, 3.244067], [-0.004078, 3.980581, 3.76559], [5.131896, 5.653361, 13.066482], [5.115405, 2.962422, 11.864406], [-0.004299, 4.554252, 11.69469], [-0.003262, 2.219693, 10.496141], [5.254445, 3.880994, 9.655548], [5.284083, 1.512746, 8.882268], [-0.003226, 3.082738, 8.188284], [5.261379, 4.696847, 7.317301], [5.269651, 2.343133, 6.465738], [-0.002949, 3.894942, 5.947718], [-0.002517, 1.54364, 4.848624], [-0.003371, 7.075317, 14.06959], [1.72143, 0.820887, 14.621577], [-0.004264, 2.3951, 15.45232], [-0.004204, 0.07, 16.29854], [1.751474, 1.614385, 17.010243], [3.509937, 3.183394, 17.818207], [-0.004338, 5.552819, 0.83107], [1.754021, 7.101429, 1.558346], [1.750971, 4.787793, 2.371434], [-0.004484, 6.35179, 3.235864], [1.750626, 0.053403, 3.766555], [-0.004049, 1.626358, 12.950649], [-0.004108, 7.114887, 11.890741], [1.759881, 0.687217, 11.30183], [1.759099, 6.212016, 10.478517], [-0.002902, -0.053165, 9.622332], [-0.003035, 5.443103, 8.88377], [1.754284, 6.991417, 8.158088], [-0.003529, 0.774256, 7.311159], [-0.00324, 6.26404, 6.492562], [1.752511, -0.029146, 5.942178], [1.746642, 5.468761, 4.852417]]}, "relaxed_by_dft_angstrom": {"symbols": ["Co", "Co", "Co", "Co", "Co", "Co", "Co", "Co", "Co", "Co", "Co", "Co", "Co", "Co", "Co", "Co", "Co", "Co", "Co", "Co", "Co", "Co", "Co", "Co", "Co", "Co", "Co", "Co", "Co", "Co", "Co", "Co", "Co", "Co", "Co", "Co", "Co", "Co", "Co", "Co", "Co", "Co", "Co", "Co", "Co", "Co", "Co", "Co", "Co", "Co", "Co", "Co", "Co", "Co", "Co", "Co", "Co", "Mg", "Co", "Co", "Co", "Co", "Co", "Co", "Co", "Co", "Co", "Co", "Co", "Co", "Co", "Co", "Co", "Co", "Co", "Co", "Co", "Co", "Co", "Co", "Co", "Co", "Co", "Co", "Co", "Co", "Co", "Co"], "cell": [[7.0276, 0.0, 0.0], [0.0, 7.857096, 0.0], [-1.7569, -0.78571, 17.805987]], "positions": [[1.720095, 3.238927, 14.030843], [3.510254, 4.742824, 14.701471], [1.75723, 6.332659, 15.499726], [1.750408, 3.991557, 16.305193], [3.510132, 5.545322, 17.037268], [5.267077, -0.73115, 17.844066], [1.753225, 1.630599, 0.834547], [3.509888, 3.172682, 1.545534], [3.508982, 0.862321, 2.379694], [1.754908, 2.426037, 3.248578], [3.509884, 3.984092, 3.753287], [1.892135, 5.646834, 13.06884], [1.959125, 2.987001, 11.868437], [3.509956, 4.68394, 11.305861], [3.509881, 2.195305, 10.35837], [1.764677, 3.862949, 9.642124], [1.73816, 1.492102, 8.878597], [3.5103, 3.073693, 8.140391], [1.759801, 4.692134, 7.308758], [1.752072, 2.335057, 6.473762], [3.509887, 3.894205, 5.923958], [3.509207, 1.530458, 4.852754], [3.51013, 7.160051, 14.106889], [5.304227, 0.838524, 14.623496], [3.510335, 2.390901, 15.43652], [3.510511, 0.080913, 16.320849], [5.265971, 1.616208, 17.017131], [-0.003753, 3.19085, 17.832032], [3.509822, 5.557828, 0.834133], [5.266263, 7.103234, 1.557578], [5.268473, 4.787564, 2.369658], [3.510505, 6.35564, 3.254611], [5.27019, 0.055037, 3.764154], [3.509816, 1.519309, 13.010994], [3.509722, 7.039183, 11.875801], [5.247492, 0.691771, 11.310974], [5.268446, 6.197456, 10.475825], [3.510018, -0.089534, 9.621935], [3.510213, 5.423616, 8.884314], [5.263036, 6.983346, 8.154074], [3.510601, 0.763687, 7.314996], [3.510354, 6.263839, 6.459834], [5.274121, -0.037524, 5.938147], [5.278216, 5.465124, 4.852986], [5.300506, 3.239307, 14.030213], [-0.003472, 4.776451, 14.680094], [5.263208, 6.332657, 15.499504], [5.27004, 3.991327, 16.304481], [-0.003482, 5.546624, 17.034809], [1.753299, -0.731141, 17.843692], [5.267079, 1.632775, 0.842854], [-0.00354, 3.173826, 1.548335], [-0.00255, 0.864013, 2.379513], [5.265113, 2.426919, 3.251428], [-0.003612, 3.979542, 3.761965], [5.127865, 5.647542, 13.068597], [5.060717, 2.986654, 11.868103], [-0.004039, 4.520419, 11.720924], [-0.003735, 2.210313, 10.496201], [5.255258, 3.862928, 9.642025], [5.282143, 1.492198, 8.878588], [-0.003776, 3.07095, 8.179481], [5.260708, 4.69194, 7.308328], [5.268639, 2.334797, 6.47169], [-0.003071, 3.890267, 5.943877], [-0.002405, 1.546679, 4.854724], [-0.003405, 7.096378, 14.060491], [1.716143, 0.83836, 14.623422], [-0.003701, 2.399618, 15.470352], [-0.003769, 0.068507, 16.305519], [1.754546, 1.615634, 17.015834], [3.510298, 3.184846, 17.82238], [-0.003358, 5.55812, 0.831328], [1.753936, 7.104161, 1.556485], [1.751785, 4.789805, 2.374092], [-0.004262, 6.353931, 3.24166], [1.749901, 0.052474, 3.765069], [-0.003863, 1.671534, 12.950576], [-0.004135, 7.114547, 11.887004], [1.772213, 0.691882, 11.310738], [1.751317, 6.197425, 10.476102], [-0.003945, -0.063787, 9.618084], [-0.003865, 5.424978, 8.893561], [1.757258, 6.983341, 8.154344], [-0.003702, 0.766382, 7.309828], [-0.00341, 6.255522, 6.489407], [1.746615, -0.037016, 5.939144], [1.742361, 5.465238, 4.854375]]}}, {"cell": "clean Σ5(310) tilt boundary", "dft_version": "0.2.0", "k_mesh": [5, 4, 2], "energy_eV": -492618.604804432, "stress_GPa": [[0.0488, 0.0481, -0.0132], [0.0481, 1.1617, 0.0395], [-0.0132, 0.0395, 0.5342]], "total_site_moment_bohr_magnetons": 187.54, "start_made_by": "relaxation in the learned potential PET-OMat", "start_angstrom": {"symbols": ["Co", "Co", "Co", "Co", "Co", "Co", "Co", "Co", "Co", "Co", "Co", "Co", "Co", "Co", "Co", "Co", "Co", "Co", "Co", "Co", "Co", "Co", "Co", "Co", "Co", "Co", "Co", "Co", "Co", "Co", "Co", "Co", "Co", "Co", "Co", "Co", "Co", "Co", "Co", "Co", "Co", "Co", "Co", "Co", "Co", "Co", "Co", "Co", "Co", "Co", "Co", "Co", "Co", "Co", "Co", "Co", "Co", "Co", "Co", "Co", "Co", "Co", "Co", "Co", "Co", "Co", "Co", "Co", "Co", "Co", "Co", "Co", "Co", "Co", "Co", "Co", "Co", "Co", "Co", "Co", "Co", "Co", "Co", "Co", "Co", "Co", "Co", "Co", "Co", "Co", "Co", "Co", "Co", "Co", "Co", "Co"], "cell": [[3.5138, 5.555806, 0.0], [-7.0276, 5.555806, 0.0], [0.0, 1.111161, 18.178242]], "positions": [[-2.636704, 10.810594, 14.196378], [-0.879789, 6.961, 14.578898], [-2.636742, 8.63243, 15.111154], [-4.393464, 4.709042, 15.663759], [-6.150515, 6.427801, 16.287619], [-0.879741, 8.071929, 16.793511], [-2.636578, 9.732866, 17.362056], [-4.393451, 5.840292, 17.896879], [-2.637217, 6.413641, 0.308053], [-0.88029, 8.076872, 0.842876], [-2.637127, 9.737809, 1.411421], [-0.880153, 5.826131, 1.917313], [-2.637203, 7.544891, 2.541173], [-0.880126, 9.177308, 3.093778], [-6.150879, 5.292933, 3.626034], [-0.880163, 6.999144, 4.008554], [-2.636998, 7.456499, 13.091003], [-0.879883, 9.191153, 13.092301], [-2.636728, 10.813626, 11.986656], [-0.880039, 6.962441, 11.600728], [-2.63668, 8.631593, 11.071899], [-4.393859, 4.705992, 10.527777], [-2.637061, 6.431985, 9.886999], [-0.880114, 8.075699, 9.394376], [-2.636754, 9.734039, 8.810556], [-4.393606, 5.821948, 8.317933], [-2.636809, 7.547941, 7.677155], [-0.880188, 9.178145, 7.133033], [-6.150629, 5.291491, 6.604204], [-0.88014, 6.996112, 6.218275], [-2.636985, 8.618585, 5.112631], [-4.39367, 4.797433, 5.113929], [0.877096, 5.254789, 14.196378], [-4.393589, 6.961, 14.578898], [0.877058, 3.076624, 15.111154], [-4.393464, 10.264847, 15.663759], [0.877085, 6.427801, 16.287619], [-4.393541, 8.071929, 16.793511], [0.877222, 4.177061, 17.362056], [2.634149, 5.840292, 17.896879], [-6.151017, 6.413641, 0.308053], [-4.39409, 8.076872, 0.842876], [0.876673, 4.182003, 1.411421], [-4.393953, 5.826131, 1.917313], [0.876597, 1.989085, 2.541173], [-4.393926, 9.177308, 3.093778], [0.876721, 5.292933, 3.626034], [-4.393963, 6.999144, 4.008554], [-6.150798, 7.456499, 13.091003], [-4.393683, 9.191153, 13.092301], [0.877072, 5.257821, 11.986656], [-4.393839, 6.962441, 11.600728], [0.87712, 3.075787, 11.071899], [-4.393859, 10.261798, 10.527777], [-6.150861, 6.431985, 9.886999], [-4.393914, 8.075699, 9.394376], [0.877046, 4.178233, 8.810556], [2.633994, 5.821948, 8.317933], [0.876991, 1.992135, 7.677155], [-4.393988, 9.178145, 7.133033], [0.876971, 5.291491, 6.604204], [-4.39394, 6.996112, 6.218275], [0.876815, 3.062779, 5.112631], [2.63393, 4.797433, 5.113929], [-2.636704, 5.254789, 14.196378], [2.634011, 6.961, 14.578898], [-2.636742, 3.076624, 15.111154], [-0.879664, 4.709042, 15.663759], [-2.636715, 6.427801, 16.287619], [-0.879741, 2.516124, 16.793511], [-2.636578, 4.177061, 17.362056], [-0.879651, 5.840292, 17.896879], [0.876583, 6.413641, 0.308053], [-0.88029, 2.521066, 0.842876], [-2.637127, 4.182003, 1.411421], [2.633647, 5.826131, 1.917313], [0.876597, 7.544891, 2.541173], [-0.880126, 3.621503, 3.093778], [-2.637079, 5.292933, 3.626034], [-0.880163, 1.443338, 4.008554], [0.876802, 7.456499, 13.091003], [-0.879883, 3.635347, 13.092301], [-2.636728, 5.257821, 11.986656], [2.633761, 6.962441, 11.600728], [-2.63668, 3.075787, 11.071899], [-0.880059, 4.705992, 10.527777], [0.876739, 6.431985, 9.886999], [-0.880114, 2.519893, 9.394376], [-2.636754, 4.178233, 8.810556], [-0.879806, 5.821948, 8.317933], [0.876991, 7.547941, 7.677155], [-0.880188, 3.62234, 7.133033], [-2.636829, 5.291491, 6.604204], [-0.88014, 1.440306, 6.218275], [-2.636985, 3.062779, 5.112631], [-0.87987, 4.797433, 5.113929]]}, "relaxed_by_dft_angstrom": {"symbols": ["Co", "Co", "Co", "Co", "Co", "Co", "Co", "Co", "Co", "Co", "Co", "Co", "Co", "Co", "Co", "Co", "Co", "Co", "Co", "Co", "Co", "Co", "Co", "Co", "Co", "Co", "Co", "Co", "Co", "Co", "Co", "Co", "Co", "Co", "Co", "Co", "Co", "Co", "Co", "Co", "Co", "Co", "Co", "Co", "Co", "Co", "Co", "Co", "Co", "Co", "Co", "Co", "Co", "Co", "Co", "Co", "Co", "Co", "Co", "Co", "Co", "Co", "Co", "Co", "Co", "Co", "Co", "Co", "Co", "Co", "Co", "Co", "Co", "Co", "Co", "Co", "Co", "Co", "Co", "Co", "Co", "Co", "Co", "Co", "Co", "Co", "Co", "Co", "Co", "Co", "Co", "Co", "Co", "Co", "Co", "Co"], "cell": [[3.5138, 5.555806, 0.0], [-7.0276, 5.555806, 0.0], [0.0, 1.111161, 18.178242]], "positions": [[-2.636446, 10.809522, 14.195969], [-0.879503, 6.940236, 14.581838], [-2.636291, 8.62345, 15.123669], [-4.393398, 4.700156, 15.673595], [-6.150312, 6.422511, 16.290955], [-0.879608, 8.066246, 16.784538], [-2.636683, 9.733011, 17.356532], [-4.393758, 5.841734, 17.901857], [-2.63691, 6.412199, 0.303075], [-0.880185, 8.076727, 0.8484], [-2.63726, 9.743492, 1.420394], [-0.880355, 5.831422, 1.913977], [-2.63727, 7.553777, 2.531337], [-0.880577, 9.186288, 3.081263], [-6.151165, 5.313697, 3.623094], [-0.880422, 7.000217, 4.008963], [-2.636435, 7.434305, 13.09108], [-0.879287, 9.23445, 13.08801], [-2.636367, 10.818494, 11.985196], [-0.879501, 6.948737, 11.59576], [-2.636293, 8.628003, 11.05985], [-4.393476, 4.69969, 10.51775], [-2.636699, 6.430099, 9.886192], [-0.87992, 8.073597, 9.393431], [-2.636948, 9.736141, 8.811501], [-4.393969, 5.823833, 8.31874], [-2.637192, 7.554242, 7.687182], [-0.880575, 9.181736, 7.145081], [-6.151167, 5.305195, 6.609172], [-0.8805, 6.991244, 6.219736], [-2.637581, 8.575288, 5.116922], [-4.394232, 4.819628, 5.113852], [0.877354, 5.253716, 14.195969], [-4.393303, 6.940236, 14.581838], [0.877509, 3.067644, 15.123669], [-4.393398, 10.255962, 15.673595], [0.877288, 6.422511, 16.290955], [-4.393408, 8.066246, 16.784538], [0.877117, 4.177205, 17.356532], [2.633842, 5.841734, 17.901857], [-6.15071, 6.412199, 0.303075], [-4.393985, 8.076727, 0.8484], [0.87654, 4.187686, 1.420394], [-4.394155, 5.831422, 1.913977], [0.87653, 1.997971, 2.531337], [-4.394377, 9.186288, 3.081263], [0.876435, 5.313697, 3.623094], [-4.394222, 7.000217, 4.008963], [-6.150235, 7.434305, 13.09108], [-4.393087, 9.23445, 13.08801], [0.877433, 5.262688, 11.985196], [-4.393301, 6.948737, 11.59576], [0.877507, 3.072197, 11.05985], [-4.393476, 10.255496, 10.51775], [-6.150499, 6.430099, 9.886192], [-4.39372, 8.073597, 9.393431], [0.876852, 4.180335, 8.811501], [2.633631, 5.823833, 8.31874], [0.876608, 1.998436, 7.687182], [-4.394375, 9.181736, 7.145081], [0.876433, 5.305195, 6.609172], [-4.3943, 6.991244, 6.219736], [0.876219, 3.019482, 5.116922], [2.633368, 4.819628, 5.113852], [-2.636446, 5.253716, 14.195969], [2.634297, 6.940236, 14.581838], [-2.636291, 3.067644, 15.123669], [-0.879598, 4.700156, 15.673595], [-2.636512, 6.422511, 16.290955], [-0.879608, 2.51044, 16.784538], [-2.636683, 4.177205, 17.356532], [-0.879958, 5.841734, 17.901857], [0.87689, 6.412199, 0.303075], [-0.880185, 2.520921, 0.8484], [-2.63726, 4.187686, 1.420394], [2.633445, 5.831422, 1.913977], [0.87653, 7.553777, 2.531337], [-0.880577, 3.630482, 3.081263], [-2.637365, 5.313697, 3.623094], [-0.880422, 1.444411, 4.008963], [0.877365, 7.434305, 13.09108], [-0.879287, 3.678644, 13.08801], [-2.636367, 5.262688, 11.985196], [2.634299, 6.948737, 11.59576], [-2.636293, 3.072197, 11.05985], [-0.879676, 4.69969, 10.51775], [0.877101, 6.430099, 9.886192], [-0.87992, 2.517791, 9.393431], [-2.636948, 4.180335, 8.811501], [-0.880169, 5.823833, 8.31874], [0.876608, 7.554242, 7.687182], [-0.880575, 3.62593, 7.145081], [-2.637367, 5.305195, 6.609172], [-0.8805, 1.435438, 6.219736], [-2.637581, 3.019482, 5.116922], [-0.880432, 4.819628, 5.113852]]}}, {"cell": "Σ5(310) tilt boundary with one Mg", "site": "in place of one Co, 0.1 Å from site 2, 14 neighbours at 2.63–2.83 Å and the next at 3.46", "energy_from_the_grain_eV": -1.024, "dft_version": "0.2.0", "k_mesh": [5, 4, 2], "energy_eV": -489413.6725634425, "stress_GPa": [[-1.0381, 0.0745, -0.0202], [0.0745, 0.0772, 0.0111], [-0.0202, 0.0111, -0.5492]], "total_site_moment_bohr_magnetons": 184.8, "start_made_by": "relaxation in the learned potential PET-OMat", "start_angstrom": {"symbols": ["Co", "Co", "Co", "Co", "Co", "Co", "Co", "Co", "Co", "Co", "Co", "Co", "Co", "Co", "Co", "Co", "Co", "Co", "Co", "Co", "Co", "Co", "Co", "Co", "Co", "Co", "Co", "Co", "Co", "Co", "Co", "Co", "Co", "Co", "Co", "Co", "Co", "Co", "Co", "Co", "Co", "Co", "Co", "Co", "Co", "Co", "Co", "Co", "Co", "Co", "Co", "Co", "Co", "Co", "Co", "Co", "Co", "Co", "Co", "Co", "Co", "Co", "Co", "Co", "Co", "Co", "Co", "Co", "Co", "Co", "Co", "Co", "Co", "Co", "Co", "Co", "Co", "Co", "Co", "Co", "Co", "Mg", "Co", "Co", "Co", "Co", "Co", "Co", "Co", "Co", "Co", "Co", "Co", "Co", "Co", "Co"], "cell": [[3.5138, 5.555806, 0.0], [-7.0276, 5.555806, 0.0], [0.0, 1.111161, 18.178242]], "positions": [[-2.622307, 10.785894, 14.204702], [-0.892233, 6.893157, 14.572374], [-2.625404, 8.608943, 15.144786], [-4.414758, 4.702034, 15.7266], [-6.143819, 6.421235, 16.315089], [-0.88053, 8.055714, 16.793945], [-2.635117, 9.729312, 17.389343], [-4.395341, 5.845122, 17.929433], [-2.635025, 6.411382, 0.325317], [-0.878183, 8.076043, 0.86199], [-2.636482, 9.748955, 1.436685], [-0.877847, 5.835713, 1.926325], [-2.635361, 7.560991, 2.541326], [-0.879177, 9.192733, 3.089127], [-6.150657, 5.3223, 3.633428], [-0.879016, 7.007197, 4.012881], [-2.653737, 7.46154, 13.095489], [-0.840453, 9.200567, 13.09095], [-2.621299, 10.79551, 11.987752], [-0.89129, 6.904929, 11.613184], [-2.624764, 8.61438, 11.047624], [-4.413808, 4.702175, 10.476916], [-2.640108, 6.432743, 9.865616], [-0.880715, 8.065162, 9.393674], [-2.634018, 9.736248, 8.788947], [-4.394509, 5.829339, 8.300351], [-2.634082, 7.557142, 7.67287], [-0.877235, 9.184104, 7.140023], [-6.15183, 5.314081, 6.599439], [-0.873346, 6.996345, 6.218399], [-2.636097, 8.582044, 5.117601], [-4.392454, 4.827116, 5.115537], [0.960555, 5.276779, 14.220556], [-4.400798, 6.953227, 14.61758], [0.91566, 3.074014, 15.162382], [-4.36022, 10.257946, 15.716447], [0.877223, 6.423579, 16.315944], [-4.39126, 8.067178, 16.810849], [0.880876, 4.182587, 17.373407], [2.637237, 5.850021, 17.921012], [-6.152825, 6.418002, 0.317604], [-4.394521, 8.081719, 0.866253], [0.87798, 4.191986, 1.432941], [-4.394416, 5.837517, 1.928194], [0.876624, 2.004901, 2.542131], [-4.393199, 9.192656, 3.089767], [0.876173, 5.320719, 3.62931], [-4.392021, 7.008238, 4.012415], [-6.146715, 7.384065, 13.095326], [-4.44208, 9.21841, 13.089521], [0.959064, 5.286566, 11.971188], [-4.40033, 6.963587, 11.56761], [0.914377, 3.079773, 11.030454], [-4.359552, 10.25748, 10.487503], [-6.143475, 6.430364, 9.872211], [-4.390394, 8.077244, 9.376204], [0.881773, 4.188339, 8.805012], [2.637476, 5.834276, 8.310358], [0.874088, 2.007238, 7.683424], [-4.393769, 9.189101, 7.137355], [0.877774, 5.311888, 6.605702], [-4.395767, 7.001119, 6.217196], [0.877161, 3.025399, 5.116915], [2.631811, 4.828088, 5.113761], [-2.728177, 5.288525, 14.21387], [2.654457, 6.92945, 14.627008], [-2.682509, 3.060955, 15.151056], [-0.886881, 4.729735, 15.715752], [-2.640553, 6.422698, 16.321401], [-0.878557, 2.523647, 16.784366], [-2.639949, 4.177519, 17.374548], [-0.879272, 5.839572, 17.919084], [0.879998, 6.415037, 0.316286], [-0.879514, 2.522547, 0.859953], [-2.636273, 4.190022, 1.433746], [2.633934, 5.83637, 1.927232], [0.877282, 7.559672, 2.54072], [-0.879536, 3.636531, 3.087487], [-2.635747, 5.320926, 3.630023], [-0.88026, 1.452375, 4.01262], [0.885584, 7.397876, 13.095959], [-0.877308, 3.829285, 13.093994], [-2.725077, 5.298789, 11.977329], [2.654169, 6.939159, 11.558853], [-2.679999, 3.066844, 11.042038], [-0.886455, 4.730249, 10.487168], [0.877049, 6.433053, 9.871811], [-0.87849, 2.533706, 9.403027], [-2.64029, 4.184275, 8.80312], [-0.879636, 5.823393, 8.310783], [0.880418, 7.560289, 7.685974], [-0.879695, 3.630883, 7.14378], [-2.636043, 5.311262, 6.602283], [-0.880692, 1.44307, 6.218056], [-2.635872, 3.025671, 5.116019], [-0.878653, 4.825268, 5.115904]]}, "relaxed_by_dft_angstrom": {"symbols": ["Co", "Co", "Co", "Co", "Co", "Co", "Co", "Co", "Co", "Co", "Co", "Co", "Co", "Co", "Co", "Co", "Co", "Co", "Co", "Co", "Co", "Co", "Co", "Co", "Co", "Co", "Co", "Co", "Co", "Co", "Co", "Co", "Co", "Co", "Co", "Co", "Co", "Co", "Co", "Co", "Co", "Co", "Co", "Co", "Co", "Co", "Co", "Co", "Co", "Co", "Co", "Co", "Co", "Co", "Co", "Co", "Co", "Co", "Co", "Co", "Co", "Co", "Co", "Co", "Co", "Co", "Co", "Co", "Co", "Co", "Co", "Co", "Co", "Co", "Co", "Co", "Co", "Co", "Co", "Co", "Co", "Mg", "Co", "Co", "Co", "Co", "Co", "Co", "Co", "Co", "Co", "Co", "Co", "Co", "Co", "Co"], "cell": [[3.5138, 5.555806, 0.0], [-7.0276, 5.555806, 0.0], [0.0, 1.111161, 18.178242]], "positions": [[-2.61643, 10.784112, 14.208808], [-0.900107, 6.90058, 14.580778], [-2.624002, 8.612046, 15.152367], [-4.409578, 4.697596, 15.721425], [-6.144795, 6.421042, 16.315677], [-0.881844, 8.054709, 16.803535], [-2.633849, 9.729341, 17.392116], [-4.395568, 5.845975, 17.928774], [-2.634833, 6.411111, 0.327503], [-0.877991, 8.076212, 0.86666], [-2.636558, 9.748805, 1.438609], [-0.877419, 5.834904, 1.926383], [-2.635264, 7.560403, 2.544814], [-0.87974, 9.192026, 3.092366], [-6.151065, 5.32145, 3.632304], [-0.878128, 7.006419, 4.01193], [-2.664136, 7.484079, 13.096195], [-0.832803, 9.22467, 13.09229], [-2.616171, 10.791899, 11.981907], [-0.899924, 6.906633, 11.608863], [-2.623086, 8.616321, 11.040834], [-4.409657, 4.697423, 10.478694], [-2.640334, 6.425696, 9.861244], [-0.881418, 8.063411, 9.385001], [-2.633141, 9.735278, 8.784496], [-4.394714, 5.831889, 8.299285], [-2.632846, 7.555425, 7.668014], [-0.876167, 9.186531, 7.13477], [-6.152078, 5.313042, 6.600471], [-0.870926, 7.000044, 6.216302], [-2.636082, 8.582113, 5.11366], [-4.393318, 4.8314, 5.113909], [0.960586, 5.274026, 14.218154], [-4.392395, 6.964868, 14.632017], [0.916478, 3.076486, 15.164068], [-4.362284, 10.26334, 15.708716], [0.879773, 6.419737, 16.308616], [-4.389593, 8.071115, 16.82144], [0.883891, 4.183417, 17.375581], [2.638071, 5.851118, 17.918745], [-6.153967, 6.418617, 0.318574], [-4.39386, 8.081502, 0.870215], [0.877684, 4.190854, 1.434532], [-4.394376, 5.836537, 1.928871], [0.875929, 2.004603, 2.545203], [-4.393195, 9.191984, 3.092829], [0.876733, 5.317895, 3.62874], [-4.39259, 7.008432, 4.012329], [-6.099355, 7.362296, 13.094945], [-4.431028, 9.252899, 13.093653], [0.957635, 5.279255, 11.971355], [-4.39158, 6.971966, 11.556764], [0.915366, 3.079131, 11.027081], [-4.361391, 10.261683, 10.492153], [-6.144347, 6.428514, 9.871808], [-4.390509, 8.078843, 9.366961], [0.882249, 4.188106, 8.802934], [2.636807, 5.835172, 8.312363], [0.870907, 2.006121, 7.682093], [-4.395426, 9.189198, 7.133789], [0.877805, 5.30845, 6.606305], [-4.398357, 7.003337, 6.217132], [0.87565, 3.024324, 5.1144], [2.631818, 4.830078, 5.113335], [-2.734222, 5.300451, 14.208282], [2.654057, 6.945601, 14.605708], [-2.683871, 3.063909, 15.155607], [-0.887691, 4.730088, 15.71633], [-2.64139, 6.416445, 16.325704], [-0.878131, 2.519852, 16.78881], [-2.642934, 4.17619, 17.379647], [-0.879076, 5.838613, 17.920039], [0.880789, 6.411597, 0.314887], [-0.879345, 2.522211, 0.859872], [-2.636255, 4.189766, 1.435554], [2.63353, 5.835575, 1.92693], [0.87807, 7.559081, 2.542533], [-0.879433, 3.635834, 3.091307], [-2.634685, 5.319403, 3.629833], [-0.881427, 1.451774, 4.012633], [0.851341, 7.373532, 13.095623], [-0.886072, 3.766578, 13.097191], [-2.731317, 5.307104, 11.980793], [2.652976, 6.950238, 11.582083], [-2.684001, 3.066802, 11.034999], [-0.889148, 4.72909, 10.481536], [0.877364, 6.425956, 9.878713], [-0.879205, 2.526225, 9.400515], [-2.643393, 4.183444, 8.797241], [-0.879962, 5.823065, 8.307521], [0.879863, 7.555616, 7.687692], [-0.882194, 3.630438, 7.143852], [-2.63522, 5.313272, 6.599203], [-0.883807, 1.443431, 6.217955], [-2.636272, 3.027944, 5.114743], [-0.877135, 4.827194, 5.116485]]}}, {"cell": "clean Σ5(100) twist boundary", "dft_version": "0.2.0", "k_mesh": [4, 4, 2], "energy_eV": -513145.8008726877, "stress_GPa": [[2.1205, -0.0032, 0.052], [-0.0032, 2.1253, -0.1039], [0.052, -0.1039, 0.7762]], "total_site_moment_bohr_magnetons": 195.7, "start_made_by": "relaxation in the learned potential PET-OMat", "start_angstrom": {"symbols": ["Co", "Co", "Co", "Co", "Co", "Co", "Co", "Co", "Co", "Co", "Co", "Co", "Co", "Co", "Co", "Co", "Co", "Co", "Co", "Co", "Co", "Co", "Co", "Co", "Co", "Co", "Co", "Co", "Co", "Co", "Co", "Co", "Co", "Co", "Co", "Co", "Co", "Co", "Co", "Co", "Co", "Co", "Co", "Co", "Co", "Co", "Co", "Co", "Co", "Co", "Co", "Co", "Co", "Co", "Co", "Co", "Co", "Co", "Co", "Co", "Co", "Co", "Co", "Co", "Co", "Co", "Co", "Co", "Co", "Co", "Co", "Co", "Co", "Co", "Co", "Co", "Co", "Co", "Co", "Co", "Co", "Co", "Co", "Co", "Co", "Co", "Co", "Co", "Co", "Co", "Co", "Co", "Co", "Co", "Co", "Co", "Co", "Co", "Co", "Co"], "cell": [[7.453895, -2.484632, 0.0], [2.484632, 7.453895, 0.0], [0.041411, -0.082821, 18.012229]], "positions": [[7.555285, 2.411191, 14.566749], [2.457577, 2.412761, 14.564645], [2.53662, 4.83325, 14.547994], [4.999454, 2.428413, 14.39701], [7.508661, -0.006897, 14.579157], [8.761604, 3.664341, 16.238944], [3.777966, 3.635213, 16.248772], [6.243269, 1.19243, 16.242713], [1.264661, 1.160509, 16.253542], [1.291151, 3.660859, 16.351185], [2.486001, 7.464932, 0.010518], [7.440442, 0.000803, 0.009139], [7.444361, 2.511895, 0.010707], [2.500426, 2.479785, 0.010321], [2.503322, 4.995065, 0.011922], [1.223394, 1.243916, 1.786878], [1.245772, 3.738006, 1.681547], [8.720062, 3.747938, 1.788441], [3.739682, 3.717143, 1.787354], [6.204811, 1.275381, 1.787699], [2.422438, 2.496818, 3.469056], [2.486878, 4.914631, 3.468794], [2.488417, 7.46432, 3.637353], [7.458682, 0.075435, 3.467399], [7.521989, 2.493816, 3.467871], [2.769241, 5.7717, 12.472725], [7.165768, -0.792041, 12.474829], [6.664953, 2.788164, 12.49148], [8.703415, 1.23207, 12.642464], [3.291428, 2.215989, 12.460317], [6.980185, 1.015601, 10.80053], [1.482067, 2.015431, 10.790702], [8.460918, 2.968712, 10.796761], [2.963584, 3.974241, 10.785932], [7.464391, -2.47404, 10.688289], [8.698516, 1.25148, 9.016727], [3.215246, 2.239615, 9.018106], [2.741839, 5.705359, 9.016538], [7.203685, -0.715155, 9.016925], [6.733015, 2.747258, 9.015323], [2.964139, 3.974005, 7.240367], [4.972838, 2.495453, 7.345698], [6.980726, 1.01503, 7.238804], [1.48323, 2.018467, 7.239891], [8.462793, 2.970995, 7.239546], [7.170519, -0.787765, 5.558189], [6.658802, 2.782363, 5.558451], [8.699477, 1.253781, 5.389892], [3.285895, 2.209428, 5.559846], [2.773953, 5.778308, 5.559375], [2.586021, -0.073441, 14.566749], [7.426841, 4.897393, 14.564645], [5.021252, -0.136013, 14.547994], [2.514822, 7.397676, 14.39701], [5.024029, 4.962367, 14.579157], [3.792341, 1.17971, 16.238944], [6.262598, -1.33405, 16.248772], [3.758637, 6.161694, 16.242713], [6.233924, 3.645141, 16.253542], [6.260415, 6.145491, 16.351185], [4.970633, 2.495669, 0.010518], [4.95581, 4.970066, 0.009139], [2.475097, 0.027263, 0.010707], [7.469689, 4.964416, 0.010321], [4.987954, 0.025801, 0.011922], [6.192657, 3.728548, 1.786878], [6.215035, 6.222638, 1.681547], [3.750799, 1.263307, 1.788441], [6.224313, -1.25212, 1.787354], [3.720179, 6.244645, 1.787699], [7.391701, 4.98145, 3.469056], [4.97151, -0.054632, 3.468794], [4.973049, 2.495057, 3.637353], [4.97405, 5.044698, 3.467399], [2.552725, 0.009185, 3.467871], [5.253872, 0.802436, 12.472725], [4.681136, 4.177223, 12.474829], [1.69569, 0.303532, 12.49148], [3.734152, -1.252562, 12.642464], [8.260691, 4.700621, 12.460317], [4.495553, 5.984865, 10.80053], [6.451331, 4.500063, 10.790702], [3.491655, 0.48408, 10.796761], [5.448216, -0.995022, 10.785932], [4.979759, 2.495223, 10.688289], [3.729253, -1.233151, 9.016727], [8.184509, 4.724247, 9.018106], [5.226471, 0.736095, 9.016538], [4.719053, 4.254109, 9.016925], [1.763752, 0.262626, 9.015323], [5.448771, -0.995259, 7.240367], [7.45747, -2.473811, 7.345698], [4.496095, 5.984294, 7.238804], [6.452494, 4.503098, 7.239891], [3.49353, 0.486364, 7.239546], [4.685887, 4.181498, 5.558189], [1.689539, 0.297731, 5.558451], [3.730213, -1.230851, 5.389892], [8.255159, 4.69406, 5.559846], [5.258585, 0.809045, 5.559375]]}, "relaxed_by_dft_angstrom": {"symbols": ["Co", "Co", "Co", "Co", "Co", "Co", "Co", "Co", "Co", "Co", "Co", "Co", "Co", "Co", "Co", "Co", "Co", "Co", "Co", "Co", "Co", "Co", "Co", "Co", "Co", "Co", "Co", "Co", "Co", "Co", "Co", "Co", "Co", "Co", "Co", "Co", "Co", "Co", "Co", "Co", "Co", "Co", "Co", "Co", "Co", "Co", "Co", "Co", "Co", "Co", "Co", "Co", "Co", "Co", "Co", "Co", "Co", "Co", "Co", "Co", "Co", "Co", "Co", "Co", "Co", "Co", "Co", "Co", "Co", "Co", "Co", "Co", "Co", "Co", "Co", "Co", "Co", "Co", "Co", "Co", "Co", "Co", "Co", "Co", "Co", "Co", "Co", "Co", "Co", "Co", "Co", "Co", "Co", "Co", "Co", "Co", "Co", "Co", "Co", "Co"], "cell": [[7.453895, -2.484632, 0.0], [2.484632, 7.453895, 0.0], [0.041411, -0.082821, 18.012229]], "positions": [[7.574829, 2.418711, 14.557733], [2.432145, 2.408647, 14.555177], [2.541164, 4.8124, 14.54188], [4.997622, 2.438359, 14.390403], [7.501468, 0.018266, 14.568661], [8.760157, 3.667073, 16.238679], [3.775393, 3.638, 16.252567], [6.242209, 1.196888, 16.241998], [1.262055, 1.164891, 16.256473], [1.288668, 3.663792, 16.35432], [2.48478, 7.466717, 0.010639], [7.432556, 0.006865, 0.010212], [7.447611, 2.520779, 0.010316], [2.496038, 2.474037, 0.010935], [2.510206, 4.99364, 0.011153], [1.222444, 1.245851, 1.785334], [1.245297, 3.739597, 1.678866], [8.720533, 3.748169, 1.787261], [3.738557, 3.717602, 1.785328], [6.205424, 1.27712, 1.787202], [2.399749, 2.491655, 3.476951], [2.492056, 4.89271, 3.477289], [2.486952, 7.46588, 3.64385], [7.45224, 0.099365, 3.477366], [7.544876, 2.500732, 3.477572], [2.786984, 5.782823, 12.481741], [7.147217, -0.809918, 12.484297], [6.650999, 2.804309, 12.497594], [8.710272, 1.224636, 12.649071], [3.307243, 2.195138, 12.470813], [6.981502, 1.012804, 10.800795], [1.482753, 2.0117, 10.786907], [8.463848, 2.965188, 10.797476], [2.965526, 3.969527, 10.783001], [7.465246, -2.477787, 10.685154], [8.699212, 1.249433, 9.016606], [3.215365, 2.22967, 9.017033], [2.750897, 5.702629, 9.016929], [7.196454, -0.715217, 9.016311], [6.736006, 2.75362, 9.016092], [2.965117, 3.972084, 7.241911], [4.973826, 2.494118, 7.348379], [6.981194, 1.015268, 7.239984], [1.482923, 2.017292, 7.241917], [8.464552, 2.970443, 7.240043], [7.152775, -0.802818, 5.550295], [6.644372, 2.799658, 5.549956], [8.699845, 1.251672, 5.383395], [3.301175, 2.189917, 5.549879], [2.793218, 5.792469, 5.549673], [2.605566, -0.06592, 14.557733], [7.401409, 4.893279, 14.555177], [5.025795, -0.156864, 14.54188], [2.51299, 7.407622, 14.390403], [5.016837, 4.987529, 14.568661], [3.790894, 1.182442, 16.238679], [6.260024, -1.331263, 16.252567], [3.757577, 6.166151, 16.241998], [6.231318, 3.649522, 16.256473], [6.257931, 6.148423, 16.35432], [4.969412, 2.497453, 0.010639], [4.947925, 4.976129, 0.010212], [2.478348, 0.036147, 0.010316], [7.465301, 4.958669, 0.010935], [4.994838, 0.024376, 0.011153], [6.191707, 3.730483, 1.785334], [6.21456, 6.224229, 1.678866], [3.751269, 1.263538, 1.787261], [6.223189, -1.251661, 1.785328], [3.720792, 6.246383, 1.787202], [7.369012, 4.976286, 3.476951], [4.976688, -0.076554, 3.477289], [4.971583, 2.496616, 3.64385], [4.967609, 5.068629, 3.477366], [2.575613, 0.016101, 3.477572], [5.271616, 0.813559, 12.481741], [4.662586, 4.159346, 12.484297], [1.681735, 0.319677, 12.497594], [3.741009, -1.259995, 12.649071], [8.276506, 4.679769, 12.470813], [4.49687, 5.982068, 10.800795], [6.452016, 4.496331, 10.786907], [3.494584, 0.480557, 10.797476], [5.450158, -0.999736, 10.783001], [4.980614, 2.491477, 10.685154], [3.729948, -1.235199, 9.016606], [8.184628, 4.714302, 9.017033], [5.235528, 0.733366, 9.016929], [4.711823, 4.254047, 9.016311], [1.766742, 0.268989, 9.016092], [5.449749, -0.99718, 7.241911], [7.458458, -2.475146, 7.348379], [4.496562, 5.984532, 7.239984], [6.452186, 4.501924, 7.241917], [3.495288, 0.485811, 7.240043], [4.668143, 4.166445, 5.550295], [1.675108, 0.315026, 5.549956], [3.730581, -1.232959, 5.383395], [8.270438, 4.674549, 5.549879], [5.27785, 0.823206, 5.549673]]}}, {"cell": "Σ5(100) twist boundary with one Mg", "site": "in place of one Co, with the grains slid, 12 neighbours at 2.62–2.68 Å and the next at 3.37", "energy_from_the_grain_eV": -0.577, "dft_version": "0.2.0", "k_mesh": [4, 4, 2], "energy_eV": -509940.4194203842, "stress_GPa": [[1.2891, -0.0038, 0.048], [-0.0038, 1.2967, -0.0912], [0.048, -0.0912, -0.3874]], "total_site_moment_bohr_magnetons": 192.94, "start_made_by": "relaxation in the learned potential PET-OMat", "start_angstrom": {"symbols": ["Co", "Co", "Co", "Co", "Co", "Co", "Co", "Co", "Co", "Co", "Co", "Co", "Co", "Co", "Co", "Co", "Co", "Co", "Co", "Co", "Co", "Co", "Co", "Co", "Co", "Co", "Co", "Co", "Co", "Co", "Co", "Co", "Co", "Co", "Co", "Co", "Co", "Co", "Co", "Co", "Co", "Co", "Co", "Co", "Co", "Co", "Co", "Co", "Co", "Co", "Co", "Co", "Co", "Co", "Co", "Co", "Co", "Co", "Co", "Co", "Co", "Co", "Co", "Co", "Co", "Co", "Co", "Co", "Co", "Co", "Co", "Co", "Co", "Co", "Co", "Co", "Co", "Co", "Co", "Co", "Co", "Co", "Co", "Co", "Co", "Co", "Co", "Co", "Co", "Co", "Co", "Co", "Co", "Co", "Co", "Co", "Co", "Co", "Co", "Mg"], "cell": [[7.453895, -2.484632, 0.0], [2.484632, 7.453895, 0.0], [0.041411, -0.082821, 18.012229]], "positions": [[7.029473, 2.105257, 14.542643], [1.992162, 2.177739, 14.394825], [2.048136, 4.692537, 14.58135], [4.573636, 2.172282, 14.565889], [6.920057, -0.296638, 14.557643], [8.226266, 3.429826, 16.244307], [3.251102, 3.396855, 16.260279], [5.762976, 0.932512, 16.3518], [0.806185, 0.938266, 16.242856], [0.791839, 3.389308, 16.253703], [1.979836, 7.23545, -0.001031], [6.959834, -0.241985, 0.013908], [6.973167, 2.266855, 0.01388], [1.983512, 2.241878, 0.004629], [1.979739, 4.723925, -0.00365], [0.760025, 1.008038, 1.77242], [0.766532, 3.470507, 1.769694], [8.200719, 3.504672, 1.770351], [3.215974, 3.489167, 1.768482], [5.71833, 1.006763, 1.719333], [1.966661, 2.244027, 3.617533], [2.018656, 4.756629, 3.47336], [2.034949, 7.193011, 3.471329], [6.934344, -0.247835, 3.437167], [7.015684, 2.237503, 3.435831], [3.25555, 5.969492, 12.665445], [7.746386, -0.52698, 12.47908], [7.228004, 3.059882, 12.489888], [9.160069, 1.443439, 12.492563], [3.701455, 2.524284, 12.513699], [7.436509, 1.245581, 10.798474], [2.001562, 2.249328, 10.708731], [8.975048, 3.252797, 10.824985], [3.475461, 4.255424, 10.810919], [7.964484, -2.249202, 10.81811], [9.19106, 1.53083, 9.038398], [3.740665, 2.501789, 9.03793], [3.243368, 5.976682, 9.040122], [7.696109, -0.492633, 9.042247], [7.22507, 2.998763, 9.041411], [3.444017, 4.264041, 7.259872], [5.473391, 2.774357, 7.320449], [7.484427, 1.259826, 7.320567], [1.993896, 2.252015, 7.36418], [8.976812, 3.28834, 7.257508], [7.837478, -0.614241, 5.517404], [7.320074, 3.164031, 5.513309], [9.071914, 1.461073, 5.553695], [3.60015, 2.605642, 5.511195], [3.25288, 5.995095, 5.379859], [2.059809, -0.376942, 14.545244], [6.961594, 4.662423, 14.395005], [4.532216, -0.274024, 14.578828], [2.086357, 7.140791, 14.568776], [4.437771, 4.673479, 14.560238], [3.261192, 0.9474, 16.244071], [5.733599, -1.568007, 16.260196], [3.278475, 5.901702, 16.348711], [5.777374, 3.418946, 16.242638], [5.765455, 5.876139, 16.254167], [4.465616, 2.260902, 0.012972], [4.476616, 4.722006, 0.00012], [2.009342, -0.216266, 0.000116], [6.952795, 4.726414, 0.004682], [4.469762, -0.243875, 0.010366], [5.736375, 3.511733, 1.772956], [5.717113, 5.962745, 1.769312], [3.212657, 1.027766, 1.771012], [5.693213, -1.498565, 1.7684], [3.233279, 5.975948, 1.674814], [6.937003, 4.728088, 3.616604], [4.447663, -0.241492, 3.432665], [4.489357, 2.280404, 3.430653], [4.419812, 4.778327, 3.477596], [1.990705, -0.277498, 3.476647], [5.740121, 0.999854, 12.658896], [5.261398, 4.438324, 12.480787], [2.262833, 0.575279, 12.491251], [4.194076, -1.041772, 12.49115], [8.670999, 5.012948, 12.515461], [4.951545, 6.21611, 10.810236], [6.970558, 4.733989, 10.708846], [4.005816, 0.769426, 10.813208], [5.958579, -0.713886, 10.799486], [5.481129, 2.720232, 10.806472], [4.218694, -0.972431, 9.041009], [8.728487, 4.983277, 9.036256], [5.728094, 1.007533, 9.023075], [5.19289, 4.47963, 9.039096], [2.252827, 0.495233, 9.039079], [5.970992, -0.755061, 7.321866], [7.999043, -2.245886, 7.2591], [4.949522, 6.18714, 7.25862], [6.963102, 4.737617, 7.363891], [3.957326, 0.761666, 7.318584], [5.250218, 4.347626, 5.552782], [2.356227, 0.57662, 5.549349], [4.108675, -1.126375, 5.516287], [8.671971, 5.099411, 5.546094], [5.738161, 1.024543, 5.364693]]}, "relaxed_by_dft_angstrom": {"symbols": ["Co", "Co", "Co", "Co", "Co", "Co", "Co", "Co", "Co", "Co", "Co", "Co", "Co", "Co", "Co", "Co", "Co", "Co", "Co", "Co", "Co", "Co", "Co", "Co", "Co", "Co", "Co", "Co", "Co", "Co", "Co", "Co", "Co", "Co", "Co", "Co", "Co", "Co", "Co", "Co", "Co", "Co", "Co", "Co", "Co", "Co", "Co", "Co", "Co", "Co", "Co", "Co", "Co", "Co", "Co", "Co", "Co", "Co", "Co", "Co", "Co", "Co", "Co", "Co", "Co", "Co", "Co", "Co", "Co", "Co", "Co", "Co", "Co", "Co", "Co", "Co", "Co", "Co", "Co", "Co", "Co", "Co", "Co", "Co", "Co", "Co", "Co", "Co", "Co", "Co", "Co", "Co", "Co", "Co", "Co", "Co", "Co", "Co", "Co", "Mg"], "cell": [[7.453895, -2.484632, 0.0], [2.484632, 7.453895, 0.0], [0.041411, -0.082821, 18.012229]], "positions": [[7.014559, 2.087585, 14.548896], [2.014215, 2.190783, 14.394405], [2.035991, 4.738303, 14.578133], [4.591278, 2.175967, 14.566614], [6.908189, -0.32042, 14.561654], [8.229736, 3.436022, 16.243369], [3.252105, 3.40432, 16.256051], [5.76173, 0.935494, 16.350683], [0.808545, 0.939809, 16.240295], [0.792707, 3.393391, 16.251913], [1.984039, 7.243683, -0.002671], [6.963335, -0.248775, 0.010518], [6.977764, 2.259633, 0.011285], [1.98899, 2.254667, 0.002114], [1.969816, 4.735262, -0.003191], [0.761331, 1.010563, 1.767976], [0.771258, 3.472411, 1.760905], [8.203917, 3.510277, 1.768534], [3.219146, 3.497666, 1.767276], [5.717729, 1.011616, 1.706485], [1.990704, 2.251909, 3.614993], [2.005911, 4.796201, 3.472279], [2.049191, 7.207844, 3.471148], [6.920767, -0.267377, 3.431686], [6.995336, 2.212993, 3.431692], [3.244088, 5.950616, 12.666867], [7.778632, -0.53439, 12.481358], [7.257656, 3.050093, 12.491294], [9.135864, 1.433909, 12.497261], [3.673122, 2.553879, 12.50952], [7.436834, 1.238251, 10.796719], [1.999747, 2.246075, 10.711401], [8.971185, 3.250002, 10.82251], [3.472178, 4.251074, 10.810873], [7.966453, -2.251219, 10.817991], [9.18712, 1.525737, 9.045063], [3.738153, 2.510249, 9.044755], [3.233985, 5.971567, 9.036036], [7.705799, -0.504691, 9.046928], [7.227495, 2.987746, 9.046187], [3.452356, 4.258434, 7.262733], [5.467888, 2.760269, 7.318308], [7.47516, 1.256668, 7.318907], [1.99258, 2.24729, 7.363776], [8.973274, 3.271808, 7.26104], [7.848996, -0.611088, 5.51618], [7.334921, 3.135844, 5.516627], [9.059238, 1.447548, 5.5546], [3.588717, 2.621459, 5.517088], [3.237381, 5.978359, 5.373582], [2.044492, -0.394505, 14.551173], [6.983435, 4.675302, 14.39445], [4.51986, -0.228454, 14.575739], [2.103963, 7.144512, 14.569083], [4.425997, 4.649645, 14.563959], [3.263446, 0.953652, 16.243068], [5.734321, -1.56174, 16.255817], [3.277341, 5.904738, 16.34632], [5.780157, 3.421603, 16.23999], [5.765036, 5.880468, 16.252165], [4.472156, 2.272655, 0.010074], [4.482239, 4.718594, -0.00208], [2.010273, -0.221404, -0.001304], [6.958199, 4.739235, 0.002109], [4.456301, -0.230671, 0.009551], [5.741927, 3.518843, 1.761794], [5.716813, 5.967732, 1.766969], [3.211136, 1.036844, 1.762259], [5.692655, -1.495213, 1.76104], [3.233223, 5.981123, 1.67122], [6.959861, 4.736698, 3.614826], [4.438745, -0.191902, 3.433045], [4.516491, 2.28983, 3.432989], [4.418029, 4.753109, 3.470916], [1.974953, -0.289507, 3.469888], [5.729052, 0.981474, 12.662527], [5.292321, 4.432469, 12.482417], [2.290567, 0.563497, 12.491783], [4.169175, -1.052508, 12.495816], [8.644611, 5.040865, 12.510416], [4.953192, 6.208742, 10.806069], [6.969034, 4.730316, 10.711423], [4.003234, 0.766632, 10.813033], [5.955637, -0.71704, 10.801178], [5.48327, 2.716721, 10.809055], [4.213121, -0.978988, 9.045783], [8.727035, 4.989946, 9.044167], [5.718715, 1.002425, 9.036029], [5.201306, 4.469179, 9.046326], [2.253437, 0.483736, 9.045884], [5.972804, -0.751257, 7.318782], [7.987861, -2.248586, 7.263253], [4.951138, 6.190342, 7.264442], [6.961955, 4.731716, 7.364094], [3.963863, 0.751836, 7.317933], [5.276851, 4.344958, 5.554379], [2.380003, 0.562945, 5.555267], [4.103029, -1.124694, 5.516991], [8.646101, 5.118692, 5.555715], [5.718591, 1.005873, 5.382459]]}}], "run_times": ["r²SCAN equation of state in the DFT code (1 atoms): 20 s on 16 vCPUs (Intel Xeon).", "vibrations with the learned potential PET-OMat (108 atoms): 93 s on 16 vCPUs (AMD EPYC).", "search for sites, and vibrations, with the learned potential PET-OMat, 4 runs (88 to 108 atoms): 82 to 138 s each on 16 vCPUs (AMD EPYC, Intel Xeon).", "r²SCAN relaxation, 2 runs (108 atoms): 507 to 2,383 s each on 16 vCPUs (AMD EPYC, Intel Xeon).", "search for the boundary's structure with the learned potential PET-OMat, 3 runs (88 to 100 atoms): 51 to 63 s each on 16 vCPUs (AMD EPYC).", "r²SCAN relaxation, 7 runs (88 to 100 atoms): 666 to 3,105 s each on 60 vCPUs (AMD EPYC, Intel Xeon)."]}